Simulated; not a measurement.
{"material": "Cr in Mo at 550 K", "family": "solutes at the grain boundaries of liners, plugs and other chip metals", "design": {"metal": "Mo", "solute": "Cr", "kelvin": 550}, "subject": "A solute's segregation to high-angle grain boundaries of a metal", "method": "The DFT code: r²SCAN with PAW at 420 eV and Gaussian smearing of 0.2 eV, extrapolated to none, with spin where the host is Co, and a starting spin on solutes that may keep one. One solute lies in a crystal of 96 to 128 atoms, or at one of three high-angle boundaries in a periodic bicrystal of 80 to 112. The learned potential PET-OMat (or PET-MAD, for Ti, and for O and F in Co, Mo and W) picks up to four sites at each, and DFT relaxes them. The boundaries' widths, the harmonic vibrations and the thermal expansion come from such a potential. White and Coghlan's isotherm combines the sites. Each energy is corrected, from DFT's stress, for the strain that the cell would release if the grain could swell or the boundary widen. The boundary's stiffness is the potential's.", "check_against_measurements": {"summary": "No usable free energy of one solute was found measured in any of these metals, so the checks are on others. On fourteen pairs in Cu, Ni, Al, Pt and Nb, the change between two solutes was 0.28 eV off, against 0.46 for predicting no change, and on ten in Fe it was 0.55 against 0.35, mostly since P and S were 1.1 and 0.7 eV too strong, with nearly every large change in the right direction. The measured values were about 0.6 of ours, so the error grows with the strength. Four pairs in hcp metals were checked, which is too few for a verdict. Ca and Y in Mg (−0.37 and −0.25 eV) were near the −0.32 and −0.27 that we derived from single boundaries' profiles (Mouhib 2024, whose own value from the peak is about −0.16, and Robson 2016). Co and Cr in Zr were too strong by 1.2 and 0.5 eV, against tracer diffusion's −0.07 and 0 (Corvalán Moya 2007), and the cause is unchecked. In an as-grown Ru film, which needn't be at equilibrium, one impurity that segregates in our calculation wasn't enriched at the boundaries (Wang and co-workers). Nothing checks the deepest site or the added volume, and the clean boundaries' energies, which the reports print, failed a check against hot metals, by threefold in W and Mo.", "properties": {"free energy of segregation to the boundaries": {"bar": "unchecked", "least_change_taken_as_resolved": "0.7 eV"}}, "failed": {"a clean boundary's energy": "an error in a change of 0.60 in the logarithm, against a bar of 0.30 and 0.50 for predicting no change"}}, "limits": "Three ordered boundaries stand for a polycrystal's. The sites fill independently, so solutes neither attract nor repel one another, beyond their own images 5 to 10 Å away. Whether the solute would dissolve or precipitate isn't tested. A site is set aside if the boundary rebuilds around it and stays so without the solute. In the small cell one grain can slide about 1 Å towards a solute. Such sites are kept, and their number is rough. A solute with no preference comes out near −0.05 eV, since the sites that are counted can make several monolayers. The boundaries in Ti, hcp Co and Au include twins or other boundaries of low energy, since some that are more general rebuild in the potential. r²SCAN in the DFT code gives hcp Co a fault of −75 mJ/m², against a measured 27 (Korner 1983), and magnetises Pd, which is held nonmagnetic here. The causes are unchecked. A solute with spin starts from one state in each cell, and no lower one is sought. In test cells of non-magnetic metals, of which only Cu's had a grain boundary, other starts lowered none by more than 0.13 eV, except Co in Au (0.7 eV). At the twist boundaries of Ti and hcp Co, the k-mesh lacks some of the cell's symmetry along its long axis, which the DFT code may warn of. The effect wasn't measured.", "values": [{"property": "volume that one dissolved atom adds", "value": -3.673, "unit": "Å³"}, {"property": "free energy of segregation to the boundaries", "value": -0.551, "unit": "eV"}, {"property": "segregation energy at the deepest site that was calculated", "value": -0.635, "unit": "eV"}], "free_energy_of_segregation_eV_by_kelvin": {"400": -0.56, "500": -0.554, "600": -0.549, "700": -0.544, "800": -0.539, "900": -0.535}, "report": "Mo is bcc here, with a = 3.151 Å and a bulk modulus of 271 GPa.\nIn the grain, Cr (in place of one Mo, 14 neighbours at 2.70–3.13 Å and the next at 4.45, +0.7 µB) changes the volume by -3.67 Å³, or -23% of one Mo atom's. The learned potential PET-OMat relaxed that cell, and r²SCAN's forces on it were too small to ask for a further step.\nThe energy to move one Cr from the grain to each site, without vibrations, so that a negative one attracts it. The learned potential PET-OMat picked and first relaxed these sites, and r²SCAN in the DFT code relaxed them further wherever its forces asked for that. A site's number names a place in that clean boundary, and is the same for every solute in this metal. Its count can take in other sites that are nearly alike.\n  Σ3(111) tilt, clean 2.05 J/m² at 0 K:\n    -0.64 eV, counted as 11.6 sites/nm² (in place of one Mo, 0.1 Å from site 1, with like sites only 2.45 Å apart, 11 neighbours at 2.37–3.00 Å and the next at 4.01)\n    -0.47 eV, counted as 5.8 sites/nm² (interstitial, 11 neighbours at 2.22–2.91 Å and the next at 3.89)\n    +0.07 eV, counted as 11.6 sites/nm² (in place of one Mo, 0.1 Å from site 2, 13 neighbours at 2.64–3.32 Å and the next at 3.92, +1.6 µB)\n  Σ5(310) tilt, clean 1.83 J/m² at 0 K:\n    -0.21 eV, counted as 12.7 sites/nm² (in place of one Mo, 0.1 Å from site 2, with like sites only 2.54 Å apart, 13 neighbours at 2.49–3.37 Å and the next at 4.03, +1.5 µB)\n    -0.05 eV, counted as 12.7 sites/nm² (in place of one Mo, 0.1 Å from site 3, 13 neighbours at 2.57–3.15 Å and the next at 4.04)\n    -0.00 eV, counted as 12.7 sites/nm² (in place of one Mo, 0.0 Å from site 4, 14 neighbours at 2.59–3.31 Å and the next at 4.32)\n  Σ5(210) tilt, clean 2.24 J/m² at 0 K:\n    -0.58 eV, counted as 4.5 sites/nm² (in place of one Mo, 0.2 Å from site 1, 12 neighbours at 2.46–3.17 Å and the next at 4.11, +1.9 µB)\n    -0.35 eV, counted as 4.5 sites/nm² (in place of one Mo, 0.1 Å from site 5, 7 neighbours at 2.40–2.69 Å and the next at 2.95)\n    -0.24 eV, counted as 9.0 sites/nm² (in place of one Mo, 0.1 Å from site 4, 12 neighbours at 2.46–3.18 Å and the next at 3.69, +2.1 µB)\n    Sites set aside, since the metal stayed rebuilt in the potential once the solute was gone: 1.\nTo the three boundaries together, at 550 K and a quarter of a monolayer, the free energy of segregation is -0.55 eV. It would be -0.54 without the vibrations and thermal expansion, which are the learned potential's, on the structures that it relaxed.", "cells": [{"cell": "clean grain", "k_mesh": [6, 6, 6], "energy_eV": -635852.1504372944, "stress_GPa": [[0.0661, 0.0, -0.0], [0.0, 0.0661, 0.0], [-0.0, 0.0, 0.0661]], "total_site_moment_bohr_magnetons": 0.0, "start_made_by": "the ideal lattice", "start_angstrom": {"symbols": ["Mo", "Mo", "Mo", "Mo", "Mo", "Mo", "Mo", "Mo", "Mo", "Mo", "Mo", "Mo", "Mo", "Mo", "Mo", "Mo", "Mo", "Mo", "Mo", "Mo", "Mo", "Mo", "Mo", "Mo", "Mo", "Mo", "Mo", "Mo", "Mo", "Mo", "Mo", "Mo", "Mo", "Mo", "Mo", "Mo", "Mo", "Mo", "Mo", "Mo", "Mo", "Mo", "Mo", "Mo", "Mo", "Mo", "Mo", "Mo", "Mo", "Mo", "Mo", "Mo", "Mo", "Mo", "Mo", "Mo", "Mo", "Mo", "Mo", "Mo", "Mo", "Mo", "Mo", "Mo", "Mo", "Mo", "Mo", "Mo", "Mo", "Mo", "Mo", "Mo", "Mo", "Mo", "Mo", "Mo", "Mo", "Mo", "Mo", "Mo", "Mo", "Mo", "Mo", "Mo", "Mo", "Mo", "Mo", "Mo", "Mo", "Mo", "Mo", "Mo", "Mo", "Mo", "Mo", "Mo", "Mo", "Mo", "Mo", "Mo", "Mo", "Mo", "Mo", "Mo", "Mo", "Mo", "Mo", "Mo", "Mo", "Mo", "Mo", "Mo", "Mo", "Mo", "Mo", "Mo", "Mo", "Mo", "Mo", "Mo", "Mo", "Mo", "Mo", "Mo", "Mo", "Mo", "Mo", "Mo"], "cell": [[12.6044, 0.0, 0.0], [0.0, 12.6044, 0.0], [0.0, 0.0, 12.6044]], "positions": [[0.0, 0.0, 0.0], [1.57555, 1.57555, 1.57555], [0.0, 0.0, 3.1511], [1.57555, 1.57555, 4.72665], [0.0, 0.0, 6.3022], [1.57555, 1.57555, 7.87775], [0.0, 0.0, 9.4533], [1.57555, 1.57555, 11.02885], [0.0, 3.1511, 0.0], [1.57555, 4.72665, 1.57555], [0.0, 3.1511, 3.1511], [1.57555, 4.72665, 4.72665], [0.0, 3.1511, 6.3022], [1.57555, 4.72665, 7.87775], [0.0, 3.1511, 9.4533], [1.57555, 4.72665, 11.02885], [0.0, 6.3022, 0.0], [1.57555, 7.87775, 1.57555], [0.0, 6.3022, 3.1511], [1.57555, 7.87775, 4.72665], [0.0, 6.3022, 6.3022], [1.57555, 7.87775, 7.87775], [0.0, 6.3022, 9.4533], [1.57555, 7.87775, 11.02885], [0.0, 9.4533, 0.0], [1.57555, 11.02885, 1.57555], [0.0, 9.4533, 3.1511], [1.57555, 11.02885, 4.72665], [0.0, 9.4533, 6.3022], [1.57555, 11.02885, 7.87775], [0.0, 9.4533, 9.4533], [1.57555, 11.02885, 11.02885], [3.1511, 0.0, 0.0], [4.72665, 1.57555, 1.57555], [3.1511, 0.0, 3.1511], [4.72665, 1.57555, 4.72665], [3.1511, 0.0, 6.3022], [4.72665, 1.57555, 7.87775], [3.1511, 0.0, 9.4533], [4.72665, 1.57555, 11.02885], [3.1511, 3.1511, 0.0], [4.72665, 4.72665, 1.57555], [3.1511, 3.1511, 3.1511], [4.72665, 4.72665, 4.72665], [3.1511, 3.1511, 6.3022], [4.72665, 4.72665, 7.87775], [3.1511, 3.1511, 9.4533], [4.72665, 4.72665, 11.02885], [3.1511, 6.3022, 0.0], [4.72665, 7.87775, 1.57555], [3.1511, 6.3022, 3.1511], [4.72665, 7.87775, 4.72665], [3.1511, 6.3022, 6.3022], [4.72665, 7.87775, 7.87775], [3.1511, 6.3022, 9.4533], [4.72665, 7.87775, 11.02885], [3.1511, 9.4533, 0.0], [4.72665, 11.02885, 1.57555], [3.1511, 9.4533, 3.1511], [4.72665, 11.02885, 4.72665], [3.1511, 9.4533, 6.3022], [4.72665, 11.02885, 7.87775], [3.1511, 9.4533, 9.4533], [4.72665, 11.02885, 11.02885], [6.3022, 0.0, 0.0], [7.87775, 1.57555, 1.57555], [6.3022, 0.0, 3.1511], [7.87775, 1.57555, 4.72665], [6.3022, 0.0, 6.3022], [7.87775, 1.57555, 7.87775], [6.3022, 0.0, 9.4533], [7.87775, 1.57555, 11.02885], [6.3022, 3.1511, 0.0], [7.87775, 4.72665, 1.57555], [6.3022, 3.1511, 3.1511], [7.87775, 4.72665, 4.72665], [6.3022, 3.1511, 6.3022], [7.87775, 4.72665, 7.87775], [6.3022, 3.1511, 9.4533], [7.87775, 4.72665, 11.02885], [6.3022, 6.3022, 0.0], [7.87775, 7.87775, 1.57555], [6.3022, 6.3022, 3.1511], [7.87775, 7.87775, 4.72665], [6.3022, 6.3022, 6.3022], [7.87775, 7.87775, 7.87775], [6.3022, 6.3022, 9.4533], [7.87775, 7.87775, 11.02885], [6.3022, 9.4533, 0.0], [7.87775, 11.02885, 1.57555], [6.3022, 9.4533, 3.1511], [7.87775, 11.02885, 4.72665], [6.3022, 9.4533, 6.3022], [7.87775, 11.02885, 7.87775], [6.3022, 9.4533, 9.4533], [7.87775, 11.02885, 11.02885], [9.4533, 0.0, 0.0], [11.02885, 1.57555, 1.57555], [9.4533, 0.0, 3.1511], [11.02885, 1.57555, 4.72665], [9.4533, 0.0, 6.3022], [11.02885, 1.57555, 7.87775], [9.4533, 0.0, 9.4533], [11.02885, 1.57555, 11.02885], [9.4533, 3.1511, 0.0], [11.02885, 4.72665, 1.57555], [9.4533, 3.1511, 3.1511], [11.02885, 4.72665, 4.72665], [9.4533, 3.1511, 6.3022], [11.02885, 4.72665, 7.87775], [9.4533, 3.1511, 9.4533], [11.02885, 4.72665, 11.02885], [9.4533, 6.3022, 0.0], [11.02885, 7.87775, 1.57555], [9.4533, 6.3022, 3.1511], [11.02885, 7.87775, 4.72665], [9.4533, 6.3022, 6.3022], [11.02885, 7.87775, 7.87775], [9.4533, 6.3022, 9.4533], [11.02885, 7.87775, 11.02885], [9.4533, 9.4533, 0.0], [11.02885, 11.02885, 1.57555], [9.4533, 9.4533, 3.1511], [11.02885, 11.02885, 4.72665], [9.4533, 9.4533, 6.3022], [11.02885, 11.02885, 7.87775], [9.4533, 9.4533, 9.4533], [11.02885, 11.02885, 11.02885]]}, "relaxed_by_dft_angstrom": {"symbols": ["Mo", "Mo", "Mo", "Mo", "Mo", "Mo", "Mo", "Mo", "Mo", "Mo", "Mo", "Mo", "Mo", "Mo", "Mo", "Mo", "Mo", "Mo", "Mo", "Mo", "Mo", "Mo", "Mo", "Mo", "Mo", "Mo", "Mo", "Mo", "Mo", "Mo", "Mo", "Mo", "Mo", "Mo", "Mo", "Mo", "Mo", "Mo", "Mo", "Mo", "Mo", "Mo", "Mo", "Mo", "Mo", "Mo", "Mo", "Mo", "Mo", "Mo", "Mo", "Mo", "Mo", "Mo", "Mo", "Mo", "Mo", "Mo", "Mo", "Mo", "Mo", "Mo", "Mo", "Mo", "Mo", "Mo", "Mo", "Mo", "Mo", "Mo", "Mo", "Mo", "Mo", "Mo", "Mo", "Mo", "Mo", "Mo", "Mo", "Mo", "Mo", "Mo", "Mo", "Mo", "Mo", "Mo", "Mo", "Mo", "Mo", "Mo", "Mo", "Mo", "Mo", "Mo", "Mo", "Mo", "Mo", "Mo", "Mo", "Mo", "Mo", "Mo", "Mo", "Mo", "Mo", "Mo", "Mo", "Mo", "Mo", "Mo", "Mo", "Mo", "Mo", "Mo", "Mo", "Mo", "Mo", "Mo", "Mo", "Mo", "Mo", "Mo", "Mo", "Mo", "Mo", "Mo", "Mo", "Mo"], "cell": [[12.6044, 0.0, 0.0], [0.0, 12.6044, 0.0], [0.0, 0.0, 12.6044]], "positions": [[0.0, 0.0, 0.0], [1.57555, 1.57555, 1.57555], [0.0, 0.0, 3.1511], [1.57555, 1.57555, 4.72665], [0.0, 0.0, 6.3022], [1.57555, 1.57555, 7.87775], [0.0, 0.0, 9.4533], [1.57555, 1.57555, 11.02885], [0.0, 3.1511, 0.0], [1.57555, 4.72665, 1.57555], [0.0, 3.1511, 3.1511], [1.57555, 4.72665, 4.72665], [0.0, 3.1511, 6.3022], [1.57555, 4.72665, 7.87775], [0.0, 3.1511, 9.4533], [1.57555, 4.72665, 11.02885], [0.0, 6.3022, 0.0], [1.57555, 7.87775, 1.57555], [0.0, 6.3022, 3.1511], [1.57555, 7.87775, 4.72665], [0.0, 6.3022, 6.3022], [1.57555, 7.87775, 7.87775], [0.0, 6.3022, 9.4533], [1.57555, 7.87775, 11.02885], [0.0, 9.4533, 0.0], [1.57555, 11.02885, 1.57555], [0.0, 9.4533, 3.1511], [1.57555, 11.02885, 4.72665], [0.0, 9.4533, 6.3022], [1.57555, 11.02885, 7.87775], [0.0, 9.4533, 9.4533], [1.57555, 11.02885, 11.02885], [3.1511, 0.0, 0.0], [4.72665, 1.57555, 1.57555], [3.1511, 0.0, 3.1511], [4.72665, 1.57555, 4.72665], [3.1511, 0.0, 6.3022], [4.72665, 1.57555, 7.87775], [3.1511, 0.0, 9.4533], [4.72665, 1.57555, 11.02885], [3.1511, 3.1511, 0.0], [4.72665, 4.72665, 1.57555], [3.1511, 3.1511, 3.1511], [4.72665, 4.72665, 4.72665], [3.1511, 3.1511, 6.3022], [4.72665, 4.72665, 7.87775], [3.1511, 3.1511, 9.4533], [4.72665, 4.72665, 11.02885], [3.1511, 6.3022, 0.0], [4.72665, 7.87775, 1.57555], [3.1511, 6.3022, 3.1511], [4.72665, 7.87775, 4.72665], [3.1511, 6.3022, 6.3022], [4.72665, 7.87775, 7.87775], [3.1511, 6.3022, 9.4533], [4.72665, 7.87775, 11.02885], [3.1511, 9.4533, 0.0], [4.72665, 11.02885, 1.57555], [3.1511, 9.4533, 3.1511], [4.72665, 11.02885, 4.72665], [3.1511, 9.4533, 6.3022], [4.72665, 11.02885, 7.87775], [3.1511, 9.4533, 9.4533], [4.72665, 11.02885, 11.02885], [6.3022, 0.0, 0.0], [7.87775, 1.57555, 1.57555], [6.3022, 0.0, 3.1511], [7.87775, 1.57555, 4.72665], [6.3022, 0.0, 6.3022], [7.87775, 1.57555, 7.87775], [6.3022, 0.0, 9.4533], [7.87775, 1.57555, 11.02885], [6.3022, 3.1511, 0.0], [7.87775, 4.72665, 1.57555], [6.3022, 3.1511, 3.1511], [7.87775, 4.72665, 4.72665], [6.3022, 3.1511, 6.3022], [7.87775, 4.72665, 7.87775], [6.3022, 3.1511, 9.4533], [7.87775, 4.72665, 11.02885], [6.3022, 6.3022, 0.0], [7.87775, 7.87775, 1.57555], [6.3022, 6.3022, 3.1511], [7.87775, 7.87775, 4.72665], [6.3022, 6.3022, 6.3022], [7.87775, 7.87775, 7.87775], [6.3022, 6.3022, 9.4533], [7.87775, 7.87775, 11.02885], [6.3022, 9.4533, 0.0], [7.87775, 11.02885, 1.57555], [6.3022, 9.4533, 3.1511], [7.87775, 11.02885, 4.72665], [6.3022, 9.4533, 6.3022], [7.87775, 11.02885, 7.87775], [6.3022, 9.4533, 9.4533], [7.87775, 11.02885, 11.02885], [9.4533, 0.0, 0.0], [11.02885, 1.57555, 1.57555], [9.4533, 0.0, 3.1511], [11.02885, 1.57555, 4.72665], [9.4533, 0.0, 6.3022], [11.02885, 1.57555, 7.87775], [9.4533, 0.0, 9.4533], [11.02885, 1.57555, 11.02885], [9.4533, 3.1511, 0.0], [11.02885, 4.72665, 1.57555], [9.4533, 3.1511, 3.1511], [11.02885, 4.72665, 4.72665], [9.4533, 3.1511, 6.3022], [11.02885, 4.72665, 7.87775], [9.4533, 3.1511, 9.4533], [11.02885, 4.72665, 11.02885], [9.4533, 6.3022, 0.0], [11.02885, 7.87775, 1.57555], [9.4533, 6.3022, 3.1511], [11.02885, 7.87775, 4.72665], [9.4533, 6.3022, 6.3022], [11.02885, 7.87775, 7.87775], [9.4533, 6.3022, 9.4533], [11.02885, 7.87775, 11.02885], [9.4533, 9.4533, 0.0], [11.02885, 11.02885, 1.57555], [9.4533, 9.4533, 3.1511], [11.02885, 11.02885, 4.72665], [9.4533, 9.4533, 6.3022], [11.02885, 11.02885, 7.87775], [9.4533, 9.4533, 9.4533], [11.02885, 11.02885, 11.02885]]}}, {"cell": "grain with one Cr", "site": "in place of one Mo, 14 neighbours at 2.70–3.13 Å and the next at 4.45, +0.7 µB", "energy_from_the_grain_eV": 0.0, "dft_version": "0.2.0", "k_mesh": [6, 6, 6], "energy_eV": -634266.6386542949, "stress_GPa": [[0.5628, -0.0, -0.0], [-0.0, 0.5628, -0.0], [-0.0, -0.0, 0.5628]], "total_site_moment_bohr_magnetons": 0.44, "start_made_by": "relaxation in the learned potential PET-OMat", "start_angstrom": {"symbols": ["Cr", "Mo", "Mo", "Mo", "Mo", "Mo", "Mo", "Mo", "Mo", "Mo", "Mo", "Mo", "Mo", "Mo", "Mo", "Mo", "Mo", "Mo", "Mo", "Mo", "Mo", "Mo", "Mo", "Mo", "Mo", "Mo", "Mo", "Mo", "Mo", "Mo", "Mo", "Mo", "Mo", "Mo", "Mo", "Mo", "Mo", "Mo", "Mo", "Mo", "Mo", "Mo", "Mo", "Mo", "Mo", "Mo", "Mo", "Mo", "Mo", "Mo", "Mo", "Mo", "Mo", "Mo", "Mo", "Mo", "Mo", "Mo", "Mo", "Mo", "Mo", "Mo", "Mo", "Mo", "Mo", "Mo", "Mo", "Mo", "Mo", "Mo", "Mo", "Mo", "Mo", "Mo", "Mo", "Mo", "Mo", "Mo", "Mo", "Mo", "Mo", "Mo", "Mo", "Mo", "Mo", "Mo", "Mo", "Mo", "Mo", "Mo", "Mo", "Mo", "Mo", "Mo", "Mo", "Mo", "Mo", "Mo", "Mo", "Mo", "Mo", "Mo", "Mo", "Mo", "Mo", "Mo", "Mo", "Mo", "Mo", "Mo", "Mo", "Mo", "Mo", "Mo", "Mo", "Mo", "Mo", "Mo", "Mo", "Mo", "Mo", "Mo", "Mo", "Mo", "Mo", "Mo", "Mo", "Mo"], "cell": [[12.6044, 0.0, 0.0], [0.0, 12.6044, 0.0], [0.0, 0.0, 12.6044]], "positions": [[0.000457, 0.001355, 0.004553], [1.560586, 1.561484, 1.564681], [0.000457, 0.001355, 3.135223], [1.575039, 1.575937, 4.727163], [0.000457, 0.001355, 6.306753], [1.575039, 1.575937, 7.886343], [0.000457, 0.001355, 9.478282], [1.560586, 1.561484, 11.048824], [0.000457, 3.132026, 0.004553], [1.575039, 4.723965, 1.579135], [0.000457, 3.147543, 3.15074], [1.575315, 4.726978, 4.730176], [0.000457, 3.151663, 6.306753], [1.575315, 4.726978, 7.88333], [0.000457, 3.147543, 9.462765], [1.575039, 4.723965, 11.034371], [0.000457, 6.303555, 0.004553], [1.575039, 7.883145, 1.579135], [0.000457, 6.303555, 3.15486], [1.575315, 7.880132, 4.730176], [0.000457, 6.303555, 6.306753], [1.575315, 7.880132, 7.88333], [0.000457, 6.303555, 9.458645], [1.575039, 7.883145, 11.034371], [0.000457, 9.475085, 0.004553], [1.560586, 11.045627, 1.564681], [0.000457, 9.459568, 3.15074], [1.575039, 11.031174, 4.727163], [0.000457, 9.455448, 6.306753], [1.575039, 11.031174, 7.886343], [0.000457, 9.459568, 9.462765], [1.560586, 11.045627, 11.048824], [3.131128, 0.001355, 0.004553], [4.723067, 1.575937, 1.579135], [3.146645, 0.001355, 3.15074], [4.72608, 1.576213, 4.730176], [3.150765, 0.001355, 6.306753], [4.72608, 1.576213, 7.88333], [3.146645, 0.001355, 9.462765], [4.723067, 1.575937, 11.034371], [3.146645, 3.147543, 0.004553], [4.72608, 4.726978, 1.579411], [3.149814, 3.150713, 3.15391], [4.726463, 4.727362, 4.730559], [3.150487, 3.151385, 6.306753], [4.726463, 4.727362, 7.882947], [3.149814, 3.150713, 9.459596], [4.72608, 4.726978, 11.034095], [3.150765, 6.303555, 0.004553], [4.72608, 7.880132, 1.579411], [3.150487, 6.303555, 3.154583], [4.726463, 7.879749, 4.730559], [3.151508, 6.303555, 6.306753], [4.726463, 7.879749, 7.882947], [3.150487, 6.303555, 9.458923], [4.72608, 7.880132, 11.034095], [3.146645, 9.459568, 0.004553], [4.723067, 11.031174, 1.579135], [3.149814, 9.456398, 3.15391], [4.72608, 11.030897, 4.730176], [3.150487, 9.455725, 6.306753], [4.72608, 11.030897, 7.88333], [3.149814, 9.456398, 9.459596], [4.723067, 11.031174, 11.034371], [6.302657, 0.001355, 0.004553], [7.882247, 1.575937, 1.579135], [6.302657, 0.001355, 3.15486], [7.879234, 1.576213, 4.730176], [6.302657, 0.001355, 6.306753], [7.879234, 1.576213, 7.88333], [6.302657, 0.001355, 9.458645], [7.882247, 1.575937, 11.034371], [6.302657, 3.151663, 0.004553], [7.879234, 4.726978, 1.579411], [6.302657, 3.151385, 3.154583], [7.878851, 4.727362, 4.730559], [6.302657, 3.152406, 6.306753], [7.878851, 4.727362, 7.882947], [6.302657, 3.151385, 9.458923], [7.879234, 4.726978, 11.034095], [6.302657, 6.303555, 0.004553], [7.879234, 7.880132, 1.579411], [6.302657, 6.303555, 3.155604], [7.878851, 7.879749, 4.730559], [6.302657, 6.303555, 6.306753], [7.878851, 7.879749, 7.882947], [6.302657, 6.303555, 9.457902], [7.879234, 7.880132, 11.034095], [6.302657, 9.455448, 0.004553], [7.882247, 11.031174, 1.579135], [6.302657, 9.455725, 3.154583], [7.879234, 11.030897, 4.730176], [6.302657, 9.454704, 6.306753], [7.879234, 11.030897, 7.88333], [6.302657, 9.455725, 9.458923], [7.882247, 11.031174, 11.034371], [9.474186, 0.001355, 0.004553], [11.044729, 1.561484, 1.564681], [9.45867, 0.001355, 3.15074], [11.030275, 1.575937, 4.727163], [9.45455, 0.001355, 6.306753], [11.030275, 1.575937, 7.886343], [9.45867, 0.001355, 9.462765], [11.044729, 1.561484, 11.048824], [9.45867, 3.147543, 0.004553], [11.030275, 4.723965, 1.579135], [9.4555, 3.150713, 3.15391], [11.029999, 4.726978, 4.730176], [9.454827, 3.151385, 6.306753], [11.029999, 4.726978, 7.88333], [9.4555, 3.150713, 9.459596], [11.030275, 4.723965, 11.034371], [9.45455, 6.303555, 0.004553], [11.030275, 7.883145, 1.579135], [9.454827, 6.303555, 3.154583], [11.029999, 7.880132, 4.730176], [9.453806, 6.303555, 6.306753], [11.029999, 7.880132, 7.88333], [9.454827, 6.303555, 9.458923], [11.030275, 7.883145, 11.034371], [9.45867, 9.459568, 0.004553], [11.044729, 11.045627, 1.564681], [9.4555, 9.456398, 3.15391], [11.030275, 11.031174, 4.727163], [9.454827, 9.455725, 6.306753], [11.030275, 11.031174, 7.886343], [9.4555, 9.456398, 9.459596], [11.044729, 11.045627, 11.048824]]}, "relaxed_by_dft_angstrom": {"symbols": ["Cr", "Mo", "Mo", "Mo", "Mo", "Mo", "Mo", "Mo", "Mo", "Mo", "Mo", "Mo", "Mo", "Mo", "Mo", "Mo", "Mo", "Mo", "Mo", "Mo", "Mo", "Mo", "Mo", "Mo", "Mo", "Mo", "Mo", "Mo", "Mo", "Mo", "Mo", "Mo", "Mo", "Mo", "Mo", "Mo", "Mo", "Mo", "Mo", "Mo", "Mo", "Mo", "Mo", "Mo", "Mo", "Mo", "Mo", "Mo", "Mo", "Mo", "Mo", "Mo", "Mo", "Mo", "Mo", "Mo", "Mo", "Mo", "Mo", "Mo", "Mo", "Mo", "Mo", "Mo", "Mo", "Mo", "Mo", "Mo", "Mo", "Mo", "Mo", "Mo", "Mo", "Mo", "Mo", "Mo", "Mo", "Mo", "Mo", "Mo", "Mo", "Mo", "Mo", "Mo", "Mo", "Mo", "Mo", "Mo", "Mo", "Mo", "Mo", "Mo", "Mo", "Mo", "Mo", "Mo", "Mo", "Mo", "Mo", "Mo", "Mo", "Mo", "Mo", "Mo", "Mo", "Mo", "Mo", "Mo", "Mo", "Mo", "Mo", "Mo", "Mo", "Mo", "Mo", "Mo", "Mo", "Mo", "Mo", "Mo", "Mo", "Mo", "Mo", "Mo", "Mo", "Mo", "Mo", "Mo"], "cell": [[12.6044, 0.0, 0.0], [0.0, 12.6044, 0.0], [0.0, 0.0, 12.6044]], "positions": [[0.000457, 0.001355, 0.004553], [1.560586, 1.561484, 1.564681], [0.000457, 0.001355, 3.135224], [1.575039, 1.575937, 4.727163], [0.000457, 0.001355, 6.306753], [1.575039, 1.575937, 7.886343], [0.000457, 0.001355, 9.478282], [1.560586, 1.561484, 11.048824], [0.000457, 3.132026, 0.004553], [1.575039, 4.723965, 1.579135], [0.000457, 3.147543, 3.15074], [1.575315, 4.726978, 4.730176], [0.000457, 3.151663, 6.306753], [1.575315, 4.726978, 7.88333], [0.000457, 3.147543, 9.462765], [1.575039, 4.723965, 11.034371], [0.000457, 6.303555, 0.004553], [1.575039, 7.883145, 1.579135], [0.000457, 6.303555, 3.15486], [1.575315, 7.880132, 4.730176], [0.000457, 6.303555, 6.306753], [1.575315, 7.880132, 7.88333], [0.000457, 6.303555, 9.458645], [1.575039, 7.883145, 11.034371], [0.000457, 9.475085, 0.004553], [1.560586, 11.045627, 1.564681], [0.000457, 9.459568, 3.15074], [1.575039, 11.031173, 4.727163], [0.000457, 9.455448, 6.306753], [1.575039, 11.031173, 7.886343], [0.000457, 9.459568, 9.462765], [1.560586, 11.045627, 11.048824], [3.131128, 0.001355, 0.004553], [4.723067, 1.575937, 1.579135], [3.146645, 0.001355, 3.15074], [4.72608, 1.576213, 4.730176], [3.150765, 0.001355, 6.306753], [4.72608, 1.576213, 7.88333], [3.146645, 0.001355, 9.462765], [4.723067, 1.575937, 11.034371], [3.146645, 3.147543, 0.004553], [4.72608, 4.726978, 1.579411], [3.149814, 3.150712, 3.15391], [4.726463, 4.727361, 4.730559], [3.150487, 3.151385, 6.306753], [4.726463, 4.727361, 7.882947], [3.149814, 3.150712, 9.459596], [4.72608, 4.726978, 11.034095], [3.150765, 6.303555, 0.004553], [4.72608, 7.880132, 1.579411], [3.150487, 6.303555, 3.154583], [4.726463, 7.879749, 4.730559], [3.151508, 6.303555, 6.306753], [4.726463, 7.879749, 7.882947], [3.150487, 6.303555, 9.458923], [4.72608, 7.880132, 11.034095], [3.146645, 9.459568, 0.004553], [4.723067, 11.031173, 1.579135], [3.149814, 9.456398, 3.15391], [4.72608, 11.030897, 4.730176], [3.150487, 9.455725, 6.306753], [4.72608, 11.030897, 7.88333], [3.149814, 9.456398, 9.459596], [4.723067, 11.031173, 11.034371], [6.302657, 0.001355, 0.004553], [7.882247, 1.575937, 1.579135], [6.302657, 0.001355, 3.15486], [7.879234, 1.576213, 4.730176], [6.302657, 0.001355, 6.306753], [7.879234, 1.576213, 7.88333], [6.302657, 0.001355, 9.458645], [7.882247, 1.575937, 11.034371], [6.302657, 3.151663, 0.004553], [7.879234, 4.726978, 1.579411], [6.302657, 3.151385, 3.154583], [7.878851, 4.727361, 4.730559], [6.302657, 3.152406, 6.306753], [7.878851, 4.727361, 7.882947], [6.302657, 3.151385, 9.458923], [7.879234, 4.726978, 11.034095], [6.302657, 6.303555, 0.004553], [7.879234, 7.880132, 1.579411], [6.302657, 6.303555, 3.155604], [7.878851, 7.879749, 4.730559], [6.302657, 6.303555, 6.306753], [7.878851, 7.879749, 7.882947], [6.302657, 6.303555, 9.457902], [7.879234, 7.880132, 11.034095], [6.302657, 9.455448, 0.004553], [7.882247, 11.031173, 1.579135], [6.302657, 9.455725, 3.154583], [7.879234, 11.030897, 4.730176], [6.302657, 9.454704, 6.306753], [7.879234, 11.030897, 7.88333], [6.302657, 9.455725, 9.458923], [7.882247, 11.031173, 11.034371], [9.474186, 0.001355, 0.004553], [11.044729, 1.561484, 1.564681], [9.45867, 0.001355, 3.15074], [11.030275, 1.575937, 4.727163], [9.45455, 0.001355, 6.306753], [11.030275, 1.575937, 7.886343], [9.45867, 0.001355, 9.462765], [11.044729, 1.561484, 11.048824], [9.45867, 3.147543, 0.004553], [11.030275, 4.723965, 1.579135], [9.4555, 3.150712, 3.15391], [11.029999, 4.726978, 4.730176], [9.454827, 3.151385, 6.306753], [11.029999, 4.726978, 7.88333], [9.4555, 3.150712, 9.459596], [11.030275, 4.723965, 11.034371], [9.45455, 6.303555, 0.004553], [11.030275, 7.883145, 1.579135], [9.454827, 6.303555, 3.154583], [11.029999, 7.880132, 4.730176], [9.453806, 6.303555, 6.306753], [11.029999, 7.880132, 7.88333], [9.454827, 6.303555, 9.458923], [11.030275, 7.883145, 11.034371], [9.45867, 9.459568, 0.004553], [11.044729, 11.045627, 1.564681], [9.4555, 9.456398, 3.15391], [11.030275, 11.031173, 4.727163], [9.454827, 9.455725, 6.306753], [11.030275, 11.031173, 7.886343], [9.4555, 9.456398, 9.459596], [11.044729, 11.045627, 11.048824]]}}, {"cell": "clean Σ3(111) tilt boundary", "k_mesh": [5, 5, 2], "energy_eV": -476871.49597638065, "stress_GPa": [[2.1327, -0.0106, -0.0031], [-0.0106, 2.119, -0.0477], [-0.0031, -0.0477, 0.9486]], "total_site_moment_bohr_magnetons": 0.0, "start_made_by": "relaxation in the learned potential PET-OMat", "start_angstrom": {"symbols": ["Mo", "Mo", "Mo", "Mo", "Mo", "Mo", "Mo", "Mo", "Mo", "Mo", "Mo", "Mo", "Mo", "Mo", "Mo", "Mo", "Mo", "Mo", "Mo", "Mo", "Mo", "Mo", "Mo", "Mo", "Mo", "Mo", "Mo", "Mo", "Mo", "Mo", "Mo", "Mo", "Mo", "Mo", "Mo", "Mo", "Mo", "Mo", "Mo", "Mo", "Mo", "Mo", "Mo", "Mo", "Mo", "Mo", "Mo", "Mo", "Mo", "Mo", "Mo", "Mo", "Mo", "Mo", "Mo", "Mo", "Mo", "Mo", "Mo", "Mo", "Mo", "Mo", "Mo", "Mo", "Mo", "Mo", "Mo", "Mo", "Mo", "Mo", "Mo", "Mo", "Mo", "Mo", "Mo", "Mo", "Mo", "Mo", "Mo", "Mo", "Mo", "Mo", "Mo", "Mo", "Mo", "Mo", "Mo", "Mo", "Mo", "Mo", "Mo", "Mo", "Mo", "Mo", "Mo", "Mo"], "cell": [[8.912657, 0.0, 0.0], [4.456328, 7.718587, 0.0], [-1.931076, 0.771859, 22.430559]], "positions": [[-0.902626, 1.562331, 17.290466], [1.399694, 2.72393, 18.512611], [3.628939, 4.012371, 19.229863], [-0.82497, 1.433999, 20.139424], [1.400977, 2.724007, 21.103054], [3.631038, 4.007791, 21.969558], [1.105023, 0.664023, 0.485486], [3.335085, 1.947806, 1.35199], [5.561031, 3.237814, 2.315621], [1.107122, 0.659443, 3.225182], [3.336367, 1.947883, 3.942433], [5.638687, 3.109482, 5.164578], [1.254547, 2.976905, 16.066221], [5.712955, 8.122096, 15.34456], [3.481143, 1.694458, 14.435229], [1.254851, 2.977047, 13.47698], [5.709964, 8.125701, 12.613772], [3.482292, 1.692371, 11.679407], [1.25377, 2.979443, 10.775637], [1.254262, 0.405406, 9.841272], [3.48121, 1.694767, 8.978065], [1.254918, 2.977355, 8.019815], [1.25127, 0.409011, 7.110484], [3.481514, 1.694908, 6.388823], [1.325538, 5.421625, 17.290466], [3.627858, 6.583223, 18.512611], [5.857103, 7.871664, 19.229863], [1.403195, 5.293293, 20.139424], [3.629141, 6.5833, 21.103054], [5.859202, 7.867084, 21.969558], [3.333187, 4.523316, 0.485486], [5.563249, 5.8071, 1.35199], [7.789195, 7.097108, 2.315621], [3.335286, 4.518736, 3.225182], [5.564531, 5.807177, 3.942433], [7.866851, 6.968776, 5.164578], [3.482712, 6.836199, 16.066221], [3.484791, 4.262803, 15.34456], [5.709307, 5.553752, 14.435229], [3.483015, 6.83634, 13.47698], [3.4818, 4.266408, 12.613772], [5.710456, 5.551664, 11.679407], [3.481934, 6.838736, 10.775637], [3.482426, 4.264699, 9.841272], [5.709375, 5.55406, 8.978065], [3.483082, 6.836649, 8.019815], [3.479435, 4.268304, 7.110484], [5.709678, 5.554202, 6.388823], [3.553702, 1.562331, 17.290466], [5.856023, 2.72393, 18.512611], [8.085267, 4.012371, 19.229863], [3.631359, 1.433999, 20.139424], [5.857305, 2.724007, 21.103054], [8.087367, 4.007791, 21.969558], [5.561351, 0.664023, 0.485486], [7.791413, 1.947806, 1.35199], [10.017359, 3.237814, 2.315621], [5.56345, 0.659443, 3.225182], [7.792695, 1.947883, 3.942433], [10.095016, 3.109482, 5.164578], [5.710876, 2.976905, 16.066221], [10.169283, 8.122096, 15.34456], [7.937472, 1.694458, 14.435229], [5.711179, 2.977047, 13.47698], [10.166292, 8.125701, 12.613772], [7.93862, 1.692371, 11.679407], [5.710098, 2.979443, 10.775637], [5.71059, 0.405406, 9.841272], [7.937539, 1.694767, 8.978065], [5.711246, 2.977355, 8.019815], [5.707599, 0.409011, 7.110484], [7.937842, 1.694908, 6.388823], [5.781867, 5.421625, 17.290466], [8.084187, 6.583223, 18.512611], [10.313432, 7.871664, 19.229863], [5.859523, 5.293293, 20.139424], [8.085469, 6.5833, 21.103054], [10.315531, 7.867084, 21.969558], [7.789516, 4.523316, 0.485486], [10.019577, 5.8071, 1.35199], [12.245523, 7.097108, 2.315621], [7.791615, 4.518736, 3.225182], [10.020859, 5.807177, 3.942433], [12.32318, 6.968776, 5.164578], [7.93904, 6.836199, 16.066221], [7.941119, 4.262803, 15.34456], [10.165636, 5.553752, 14.435229], [7.939343, 6.83634, 13.47698], [7.938128, 4.266408, 12.613772], [10.166784, 5.551664, 11.679407], [7.938262, 6.838736, 10.775637], [7.938754, 4.264699, 9.841272], [10.165703, 5.55406, 8.978065], [7.93941, 6.836649, 8.019815], [7.935763, 4.268304, 7.110484], [10.166006, 5.554202, 6.388823]]}, "relaxed_by_dft_angstrom": {"symbols": ["Mo", "Mo", "Mo", "Mo", "Mo", "Mo", "Mo", "Mo", "Mo", "Mo", "Mo", "Mo", "Mo", "Mo", "Mo", "Mo", "Mo", "Mo", "Mo", "Mo", "Mo", "Mo", "Mo", "Mo", "Mo", "Mo", "Mo", "Mo", "Mo", "Mo", "Mo", "Mo", "Mo", "Mo", "Mo", "Mo", "Mo", "Mo", "Mo", "Mo", "Mo", "Mo", "Mo", "Mo", "Mo", "Mo", "Mo", "Mo", "Mo", "Mo", "Mo", "Mo", "Mo", "Mo", "Mo", "Mo", "Mo", "Mo", "Mo", "Mo", "Mo", "Mo", "Mo", "Mo", "Mo", "Mo", "Mo", "Mo", "Mo", "Mo", "Mo", "Mo", "Mo", "Mo", "Mo", "Mo", "Mo", "Mo", "Mo", "Mo", "Mo", "Mo", "Mo", "Mo", "Mo", "Mo", "Mo", "Mo", "Mo", "Mo", "Mo", "Mo", "Mo", "Mo", "Mo", "Mo"], "cell": [[8.912657, 0.0, 0.0], [4.456328, 7.718587, 0.0], [-1.931076, 0.771859, 22.430559]], "positions": [[-0.900266, 1.562659, 17.299248], [1.403379, 2.722577, 18.505559], [3.626514, 4.017454, 19.21225], [-0.82319, 1.432791, 20.157596], [1.39836, 2.728034, 21.085466], [3.630454, 4.008203, 21.99138], [1.105607, 0.66361, 0.463664], [3.337702, 1.943779, 1.369579], [5.559251, 3.239023, 2.297448], [1.109548, 0.654359, 3.242795], [3.332682, 1.949237, 3.949485], [5.636327, 3.109155, 5.155797], [1.253321, 2.978602, 16.075356], [5.714002, 8.118224, 15.353528], [3.479322, 1.69687, 14.428457], [1.25583, 2.973703, 13.498294], [5.709014, 8.126909, 12.601157], [3.481327, 1.693572, 11.690782], [1.254734, 2.978241, 10.764262], [1.255211, 0.404198, 9.853887], [3.480231, 1.69811, 8.95675], [1.256739, 2.974943, 8.026587], [1.250223, 0.412883, 7.101516], [3.48274, 1.693211, 6.379689], [1.327898, 5.421952, 17.299248], [3.631543, 6.58187, 18.505559], [5.854678, 7.876748, 19.21225], [1.404974, 5.292084, 20.157596], [3.626524, 6.587328, 21.085466], [5.858618, 7.867497, 21.99138], [3.333771, 4.522904, 0.463664], [5.565866, 5.803073, 1.369579], [7.787415, 7.098316, 2.297448], [3.337712, 4.513653, 3.242795], [5.560846, 5.80853, 3.949485], [7.864491, 6.968448, 5.155797], [3.481485, 6.837896, 16.075356], [3.485838, 4.258931, 15.353528], [5.707486, 5.556164, 14.428457], [3.483994, 6.832996, 13.498294], [3.48085, 4.267615, 12.601157], [5.709491, 5.552866, 11.690782], [3.482898, 6.837535, 10.764262], [3.483375, 4.263492, 9.853887], [5.708395, 5.557404, 8.95675], [3.484903, 6.834237, 8.026587], [3.478387, 4.272176, 7.101516], [5.710904, 5.552505, 6.379689], [3.556062, 1.562659, 17.299248], [5.859707, 2.722577, 18.505559], [8.082842, 4.017454, 19.21225], [3.633139, 1.432791, 20.157596], [5.854688, 2.728034, 21.085466], [8.086783, 4.008203, 21.99138], [5.561936, 0.66361, 0.463664], [7.79403, 1.943779, 1.369579], [10.01558, 3.239023, 2.297448], [5.565876, 0.654359, 3.242795], [7.789011, 1.949237, 3.949485], [10.092656, 3.109155, 5.155797], [5.70965, 2.978602, 16.075356], [10.17033, 8.118224, 15.353528], [7.935651, 1.69687, 14.428457], [5.712159, 2.973703, 13.498294], [10.165342, 8.126909, 12.601157], [7.937656, 1.693572, 11.690782], [5.711063, 2.978241, 10.764262], [5.71154, 0.404198, 9.853887], [7.936559, 1.69811, 8.95675], [5.713068, 2.974943, 8.026587], [5.706552, 0.412883, 7.101516], [7.939069, 1.693211, 6.379689], [5.784226, 5.421952, 17.299248], [8.087871, 6.58187, 18.505559], [10.311006, 7.876748, 19.21225], [5.861303, 5.292084, 20.157596], [8.082852, 6.587328, 21.085466], [10.314947, 7.867497, 21.99138], [7.7901, 4.522904, 0.463664], [10.022194, 5.803073, 1.369579], [12.243744, 7.098316, 2.297448], [7.79404, 4.513653, 3.242795], [10.017175, 5.80853, 3.949485], [12.32082, 6.968448, 5.155797], [7.937814, 6.837896, 16.075356], [7.942166, 4.258931, 15.353528], [10.163815, 5.556164, 14.428457], [7.940323, 6.832996, 13.498294], [7.937178, 4.267615, 12.601157], [10.16582, 5.552866, 11.690782], [7.939227, 6.837535, 10.764262], [7.939704, 4.263492, 9.853887], [10.164723, 5.557404, 8.95675], [7.941232, 6.834237, 8.026587], [7.934716, 4.272176, 7.101516], [10.167233, 5.552505, 6.379689]]}}, {"cell": "Σ3(111) tilt boundary with one Cr", "site": "in place of one Mo, 0.1 Å from site 1, with like sites only 2.45 Å apart, 11 neighbours at 2.37–3.00 Å and the next at 4.01", "energy_from_the_grain_eV": -0.635, "dft_version": "0.2.0", "k_mesh": [5, 5, 2], "energy_eV": -475286.6084764157, "stress_GPa": [[2.9516, -0.0399, 0.0195], [-0.0399, 2.8417, -0.1389], [0.0195, -0.1389, 2.0339]], "total_site_moment_bohr_magnetons": 0.0, "start_made_by": "relaxation in the learned potential PET-OMat", "start_angstrom": {"symbols": ["Mo", "Mo", "Mo", "Mo", "Mo", "Mo", "Mo", "Mo", "Mo", "Mo", "Mo", "Mo", "Mo", "Mo", "Mo", "Mo", "Mo", "Mo", "Mo", "Mo", "Mo", "Mo", "Mo", "Mo", "Mo", "Mo", "Mo", "Mo", "Mo", "Mo", "Mo", "Mo", "Mo", "Mo", "Mo", "Mo", "Mo", "Mo", "Mo", "Mo", "Mo", "Mo", "Mo", "Mo", "Mo", "Mo", "Mo", "Mo", "Mo", "Mo", "Mo", "Mo", "Mo", "Mo", "Mo", "Mo", "Mo", "Mo", "Mo", "Mo", "Mo", "Mo", "Mo", "Mo", "Mo", "Mo", "Mo", "Mo", "Mo", "Mo", "Mo", "Mo", "Mo", "Mo", "Mo", "Mo", "Mo", "Mo", "Mo", "Mo", "Mo", "Mo", "Cr", "Mo", "Mo", "Mo", "Mo", "Mo", "Mo", "Mo", "Mo", "Mo", "Mo", "Mo", "Mo", "Mo"], "cell": [[8.912657, 0.0, 0.0], [4.456328, 7.718587, 0.0], [-1.931076, 0.771859, 22.430559]], "positions": [[-0.898539, 1.566072, 17.309723], [1.408632, 2.73343, 18.519282], [3.631689, 4.027347, 19.230441], [-0.817927, 1.44242, 20.177346], [1.404045, 2.737873, 21.10564], [3.635912, 4.017217, 22.013254], [1.111223, 0.672015, 0.489866], [3.3507, 1.958376, 1.399409], [5.565042, 3.250019, 2.323402], [1.116483, 0.661366, 3.261465], [3.344207, 1.959217, 3.964956], [5.636715, 3.112878, 5.151205], [1.250612, 2.978089, 16.082465], [5.711618, 8.11795, 15.353345], [3.476806, 1.696329, 14.429072], [1.253305, 2.975245, 13.496421], [5.706328, 8.1261, 12.597669], [3.477884, 1.692491, 11.686445], [1.251856, 2.981603, 10.754535], [1.251831, 0.404548, 9.842217], [3.476855, 1.70042, 8.953103], [1.25391, 2.993556, 8.002183], [1.249097, 0.410781, 7.102753], [3.479653, 1.681619, 6.385214], [1.329248, 5.425714, 17.308064], [3.636348, 6.592142, 18.519282], [5.859146, 7.886898, 19.230312], [1.409589, 5.302089, 20.17805], [3.631453, 6.59604, 21.105417], [5.864196, 7.876782, 22.017648], [3.337411, 4.532766, 0.488739], [5.57072, 5.80334, 1.39786], [7.807821, 7.098804, 2.328064], [3.295955, 4.550438, 3.297121], [5.568385, 5.818164, 3.961746], [7.891407, 6.960492, 5.153146], [3.479004, 6.837595, 16.08232], [3.483555, 4.258516, 15.355802], [5.704645, 5.554878, 14.428704], [3.479626, 6.831032, 13.496907], [3.477339, 4.267214, 12.59586], [5.7065, 5.552651, 11.685441], [3.477214, 6.834771, 10.754737], [3.476981, 4.264163, 9.841481], [5.704423, 5.554252, 8.950743], [3.468581, 6.823171, 8.007952], [3.459631, 4.279733, 7.071102], [5.712165, 5.554546, 6.382244], [3.55735, 1.56606, 17.30874], [5.864182, 2.733096, 18.519651], [8.087989, 4.026619, 19.230355], [3.638148, 1.441799, 20.178019], [5.858798, 2.737817, 21.105519], [8.092077, 4.016934, 22.016914], [5.56772, 0.671395, 0.490289], [7.791709, 1.957709, 1.399265], [10.02125, 3.260821, 2.328922], [5.571805, 0.606949, 3.294596], [7.788357, 1.961177, 3.965377], [10.092037, 3.113789, 5.147964], [5.707218, 2.978455, 16.0829], [10.168202, 8.117937, 15.355553], [7.932834, 1.696124, 14.429125], [5.709413, 2.973303, 13.49828], [10.162618, 8.125094, 12.5969], [7.935302, 1.692395, 11.686916], [5.70804, 2.977832, 10.759184], [5.709069, 0.400906, 9.844866], [7.93408, 1.699207, 8.953336], [5.70897, 2.975981, 8.020007], [5.704221, 0.407093, 7.096473], [7.936878, 1.685078, 6.38537], [5.785734, 5.425984, 17.308216], [8.092634, 6.592584, 18.51942], [10.316726, 7.88669, 19.230368], [5.866996, 5.30202, 20.178014], [8.087465, 6.597128, 21.103097], [10.320017, 7.876887, 22.017367], [7.797521, 4.53226, 0.489277], [10.027742, 5.810993, 1.403469], [12.235573, 7.099111, 2.329919], [7.84757, 4.550245, 3.297273], [10.020383, 5.820365, 3.863843], [12.306566, 6.96617, 5.154209], [7.935012, 6.837525, 16.082109], [7.940061, 4.25845, 15.355603], [10.161248, 5.554991, 14.429576], [7.93931, 6.831155, 13.497226], [7.935187, 4.267273, 12.596206], [10.162913, 5.552117, 11.675858], [7.938626, 6.835106, 10.754982], [7.939796, 4.263484, 9.843114], [10.161396, 5.557124, 8.912796], [7.950817, 6.824215, 8.012016], [7.944192, 4.276855, 7.080913], [10.156168, 5.571716, 6.21135]]}, "relaxed_by_dft_angstrom": {"symbols": ["Mo", "Mo", "Mo", "Mo", "Mo", "Mo", "Mo", "Mo", "Mo", "Mo", "Mo", "Mo", "Mo", "Mo", "Mo", "Mo", "Mo", "Mo", "Mo", "Mo", "Mo", "Mo", "Mo", "Mo", "Mo", "Mo", "Mo", "Mo", "Mo", "Mo", "Mo", "Mo", "Mo", "Mo", "Mo", "Mo", "Mo", "Mo", "Mo", "Mo", "Mo", "Mo", "Mo", "Mo", "Mo", "Mo", "Mo", "Mo", "Mo", "Mo", "Mo", "Mo", "Mo", "Mo", "Mo", "Mo", "Mo", "Mo", "Mo", "Mo", "Mo", "Mo", "Mo", "Mo", "Mo", "Mo", "Mo", "Mo", "Mo", "Mo", "Mo", "Mo", "Mo", "Mo", "Mo", "Mo", "Mo", "Mo", "Mo", "Mo", "Mo", "Mo", "Cr", "Mo", "Mo", "Mo", "Mo", "Mo", "Mo", "Mo", "Mo", "Mo", "Mo", "Mo", "Mo", "Mo"], "cell": [[8.912657, 0.0, 0.0], [4.456328, 7.718587, 0.0], [-1.931076, 0.771859, 22.430559]], "positions": [[-0.899694, 1.567827, 17.305364], [1.404453, 2.740075, 18.521853], [3.626013, 4.030942, 19.236962], [-0.823423, 1.447095, 20.175465], [1.399151, 2.740193, 21.108624], [3.631121, 4.020004, 22.018076], [1.106182, 0.674361, 0.493422], [3.347108, 1.961864, 1.406181], [5.559063, 3.251648, 2.322279], [1.110597, 0.661775, 3.279782], [3.339043, 1.961083, 3.969061], [5.638089, 3.111295, 5.132997], [1.254218, 2.970857, 16.082298], [5.716106, 8.113702, 15.348776], [3.480917, 1.693011, 14.425111], [1.258031, 2.972918, 13.494718], [5.710721, 8.12299, 12.594533], [3.482152, 1.689209, 11.685183], [1.255349, 2.980413, 10.752783], [1.254861, 0.404833, 9.840749], [3.478151, 1.7009, 8.948763], [1.259555, 2.998096, 7.996352], [1.251299, 0.41131, 7.104329], [3.484114, 1.673612, 6.38252], [1.328784, 5.425898, 17.308346], [3.629791, 6.59525, 18.520817], [5.85272, 7.891198, 19.234032], [1.403209, 5.307565, 20.1812], [3.627374, 6.599219, 21.107808], [5.856256, 7.882133, 22.020177], [3.331679, 4.537216, 0.485754], [5.565417, 5.803496, 1.40364], [7.800233, 7.102892, 2.335949], [3.283462, 4.555764, 3.308798], [5.562471, 5.816185, 3.962337], [7.897565, 6.954977, 5.168713], [3.484837, 6.834156, 16.081369], [3.487893, 4.254232, 15.355843], [5.708297, 5.550346, 14.424488], [3.484018, 6.827484, 13.495264], [3.48143, 4.264333, 12.593831], [5.710995, 5.551032, 11.684405], [3.480378, 6.833726, 10.752473], [3.481245, 4.26195, 9.842228], [5.706926, 5.554455, 8.945759], [3.470568, 6.819215, 8.005506], [3.470426, 4.275939, 7.05801], [5.721227, 5.560714, 6.380817], [3.557602, 1.566377, 17.310456], [5.855442, 2.739836, 18.520896], [8.08214, 4.029082, 19.233933], [3.632411, 1.445241, 20.181644], [5.854753, 2.740695, 21.108572], [8.086982, 4.016001, 22.018785], [5.562114, 0.673824, 0.488272], [7.784784, 1.96154, 1.406791], [10.015843, 3.255788, 2.331685], [5.563928, 0.593729, 3.313453], [7.784708, 1.962227, 3.970554], [10.093115, 3.121957, 5.153388], [5.714292, 2.971576, 16.080299], [10.17207, 8.113564, 15.350938], [7.938151, 1.691705, 14.423925], [5.712992, 2.971337, 13.495792], [10.166296, 8.122999, 12.595851], [7.939096, 1.689798, 11.686043], [5.711771, 2.976525, 10.755725], [5.713496, 0.401435, 9.843103], [7.940294, 1.698374, 8.95074], [5.711901, 2.977488, 8.016956], [5.708836, 0.40928, 7.101407], [7.944353, 1.68087, 6.383066], [5.785937, 5.425916, 17.310067], [8.086365, 6.597943, 18.519902], [10.312394, 7.891467, 19.234205], [5.862142, 5.307911, 20.181758], [8.082931, 6.600508, 21.102551], [10.31841, 7.882513, 22.019143], [7.792277, 4.537044, 0.487015], [10.023114, 5.81258, 1.400149], [12.234092, 7.1046, 2.334866], [7.850136, 4.559447, 3.311049], [10.020609, 5.81199, 3.832054], [12.302767, 6.962097, 5.16431], [7.939248, 6.832313, 16.07983], [7.944392, 4.254506, 15.352035], [10.166797, 5.55021, 14.425863], [7.94334, 6.828151, 13.495141], [7.938798, 4.264528, 12.594888], [10.16653, 5.550763, 11.675002], [7.943021, 6.833521, 10.752139], [7.943409, 4.260853, 9.842642], [10.167182, 5.55325, 8.907895], [7.956658, 6.822449, 8.013175], [7.94263, 4.273714, 7.078452], [10.156271, 5.578263, 6.190745]]}}, {"cell": "Σ3(111) tilt boundary with one Cr", "site": "interstitial, 11 neighbours at 2.22–2.91 Å and the next at 3.89", "energy_from_the_grain_eV": -0.472, "dft_version": "0.2.0", "k_mesh": [5, 5, 2], "energy_eV": -480253.94382759376, "stress_GPa": [[0.9932, 0.0102, 0.2642], [0.0102, 1.0081, -0.3903], [0.2642, -0.3903, -1.8674]], "total_site_moment_bohr_magnetons": 0.0, "start_made_by": "relaxation in the learned potential PET-OMat", "start_angstrom": {"symbols": ["Mo", "Mo", "Mo", "Mo", "Mo", "Mo", "Mo", "Mo", "Mo", "Mo", "Mo", "Mo", "Mo", "Mo", "Mo", "Mo", "Mo", "Mo", "Mo", "Mo", "Mo", "Mo", "Mo", "Mo", "Mo", "Mo", "Mo", "Mo", "Mo", "Mo", "Mo", "Mo", "Mo", "Mo", "Mo", "Mo", "Mo", "Mo", "Mo", "Mo", "Mo", "Mo", "Mo", "Mo", "Mo", "Mo", "Mo", "Mo", "Mo", "Mo", "Mo", "Mo", "Mo", "Mo", "Mo", "Mo", "Mo", "Mo", "Mo", "Mo", "Mo", "Mo", "Mo", "Mo", "Mo", "Mo", "Mo", "Mo", "Mo", "Mo", "Mo", "Mo", "Mo", "Mo", "Mo", "Mo", "Mo", "Mo", "Mo", "Mo", "Mo", "Mo", "Mo", "Mo", "Mo", "Mo", "Mo", "Mo", "Mo", "Mo", "Mo", "Mo", "Mo", "Mo", "Mo", "Mo", "Cr"], "cell": [[8.912657, 0.0, 0.0], [4.456328, 7.718587, 0.0], [-1.931076, 0.771859, 22.430559]], "positions": [[-0.909226, 1.573859, 17.305732], [1.369228, 2.80042, 18.522316], [3.594185, 4.09728, 19.233061], [-0.828742, 1.528225, 20.235249], [1.366589, 2.801153, 21.113209], [3.601061, 4.082979, 22.032912], [1.082737, 0.737775, 0.511218], [3.308894, 2.012049, 1.400923], [5.531333, 3.30613, 2.330096], [1.085338, 0.718116, 3.2818], [3.307692, 2.013824, 3.970621], [5.630881, 3.125495, 5.166479], [1.280496, 2.931436, 16.070277], [5.741822, 8.068256, 15.338689], [3.477595, 1.665771, 14.364869], [1.280455, 2.931255, 13.482257], [5.734493, 8.07918, 12.569538], [3.497468, 1.657309, 11.656279], [1.276827, 2.939295, 10.741561], [1.276293, 0.367122, 9.832408], [3.498611, 1.66471, 8.939186], [1.275516, 2.9417, 8.014746], [1.266753, 0.384305, 7.085764], [3.498616, 1.665327, 6.377853], [1.328698, 5.441642, 17.317419], [3.585638, 6.668493, 18.525226], [5.819102, 7.950598, 19.228792], [1.369566, 5.334658, 20.234263], [3.612727, 6.650069, 21.130336], [5.826661, 7.937825, 22.032142], [3.303766, 4.585364, 0.511091], [5.548752, 5.864855, 1.410411], [7.759408, 7.165369, 2.329994], [3.311964, 4.575603, 3.281074], [5.537089, 5.872158, 3.973646], [7.859172, 6.985099, 5.166557], [3.522711, 6.78118, 16.039081], [3.515832, 4.212396, 15.342962], [5.738867, 5.50356, 14.406852], [3.524604, 6.780297, 13.455809], [3.509439, 4.2253, 12.570416], [5.73321, 5.511261, 11.662116], [3.514236, 6.792975, 10.728903], [3.504565, 4.226368, 9.832663], [5.728218, 5.522629, 8.939043], [3.503764, 6.800667, 8.012329], [3.494309, 4.242953, 7.085432], [5.728164, 5.523759, 6.379664], [3.558006, 1.576942, 17.293245], [5.824588, 2.814188, 18.553676], [8.045105, 4.097384, 19.237959], [3.572058, 1.525537, 20.234115], [5.822365, 2.820811, 21.138751], [8.051853, 4.083398, 22.034389], [5.524979, 0.737668, 0.510447], [7.764733, 2.025035, 1.412695], [9.987607, 3.306261, 2.33066], [5.53845, 0.717919, 3.282094], [7.763823, 2.01509, 3.974355], [10.089049, 3.124902, 5.167217], [5.740547, 2.920901, 16.068043], [10.193637, 8.078777, 15.062402], [7.991538, 1.664733, 14.364605], [5.737721, 2.950139, 13.464825], [10.188902, 8.085447, 12.47788], [7.967813, 1.657427, 11.656695], [5.733515, 2.950357, 10.731064], [5.732395, 0.367637, 9.824672], [7.957224, 1.664917, 8.939682], [5.731692, 2.941719, 8.012015], [5.721739, 0.384682, 7.078956], [7.957234, 1.664561, 6.380158], [5.781779, 5.437405, 17.303059], [8.051683, 6.662184, 18.540041], [10.282284, 7.947145, 19.524356], [5.823537, 5.374776, 20.190249], [8.033602, 6.651354, 21.134586], [10.28449, 7.938567, 22.131076], [7.759728, 4.593779, 0.504049], [9.981331, 5.865349, 1.41181], [12.215938, 7.165621, 2.341038], [7.768113, 4.576624, 3.284991], [9.990717, 5.872482, 3.97415], [12.317093, 6.983669, 5.169681], [7.967363, 6.788215, 16.055099], [7.966944, 4.213712, 15.347815], [10.191921, 5.477773, 14.364549], [7.949777, 6.78007, 13.460811], [7.959641, 4.22535, 12.571357], [10.188795, 5.503898, 11.6568], [7.952076, 6.792678, 10.730076], [7.960492, 4.226553, 9.832871], [10.184015, 5.521409, 8.939566], [7.95989, 6.800987, 8.012171], [7.950876, 4.243157, 7.084378], [10.184342, 5.523003, 6.379808], [5.776641, 0.292042, 17.297702]]}, "relaxed_by_dft_angstrom": {"symbols": ["Mo", "Mo", "Mo", "Mo", "Mo", "Mo", "Mo", "Mo", "Mo", "Mo", "Mo", "Mo", "Mo", "Mo", "Mo", "Mo", "Mo", "Mo", "Mo", "Mo", "Mo", "Mo", "Mo", "Mo", "Mo", "Mo", "Mo", "Mo", "Mo", "Mo", "Mo", "Mo", "Mo", "Mo", "Mo", "Mo", "Mo", "Mo", "Mo", "Mo", "Mo", "Mo", "Mo", "Mo", "Mo", "Mo", "Mo", "Mo", "Mo", "Mo", "Mo", "Mo", "Mo", "Mo", "Mo", "Mo", "Mo", "Mo", "Mo", "Mo", "Mo", "Mo", "Mo", "Mo", "Mo", "Mo", "Mo", "Mo", "Mo", "Mo", "Mo", "Mo", "Mo", "Mo", "Mo", "Mo", "Mo", "Mo", "Mo", "Mo", "Mo", "Mo", "Mo", "Mo", "Mo", "Mo", "Mo", "Mo", "Mo", "Mo", "Mo", "Mo", "Mo", "Mo", "Mo", "Mo", "Cr"], "cell": [[8.912657, 0.0, 0.0], [4.456328, 7.718587, 0.0], [-1.931076, 0.771859, 22.430559]], "positions": [[-0.940141, 1.557366, 17.305202], [1.351707, 2.822156, 18.541757], [3.579154, 4.108935, 19.249765], [-0.84736, 1.547684, 20.236883], [1.356343, 2.81966, 21.132019], [3.58602, 4.103653, 22.038189], [1.066478, 0.75803, 0.520733], [3.298194, 2.030683, 1.411504], [5.518977, 3.325421, 2.341754], [1.07327, 0.735569, 3.29601], [3.299639, 2.032566, 3.97901], [5.6292, 3.128622, 5.166083], [1.294179, 2.909061, 16.057361], [5.751232, 8.058938, 15.333771], [3.493994, 1.643337, 14.361719], [1.291971, 2.916054, 13.46453], [5.746007, 8.066466, 12.5653], [3.510896, 1.639276, 11.647582], [1.286926, 2.923431, 10.73187], [1.286818, 0.352781, 9.823634], [3.510672, 1.649209, 8.934548], [1.283746, 2.926376, 8.005469], [1.273079, 0.370836, 7.071314], [3.505242, 1.650818, 6.377902], [1.324078, 5.477118, 17.3021], [3.588096, 6.681396, 18.541779], [5.808541, 7.970033, 19.252392], [1.35556, 5.360806, 20.23268], [3.60363, 6.6657, 21.150253], [5.81386, 7.960921, 22.038234], [3.291438, 4.612793, 0.521499], [5.533221, 5.88672, 1.417377], [7.74952, 7.188946, 2.341326], [3.300619, 4.592201, 3.295722], [5.530045, 5.890636, 3.980768], [7.856403, 6.987029, 5.16741], [3.548403, 6.751285, 16.032503], [3.521664, 4.196137, 15.332842], [5.749256, 5.486457, 14.376247], [3.536852, 6.76652, 13.44166], [3.517158, 4.205668, 12.56586], [5.744877, 5.49439, 11.639305], [3.523387, 6.778063, 10.727802], [3.513529, 4.209807, 9.823589], [5.736746, 5.509464, 8.933109], [3.512258, 6.785737, 8.006821], [3.500059, 4.228014, 7.071784], [5.734731, 5.508641, 6.378885], [3.586012, 1.558533, 17.309107], [5.804685, 2.848074, 18.559413], [8.038561, 4.108535, 19.249109], [3.560183, 1.546452, 20.24179], [5.813759, 2.8393, 21.154389], [8.043279, 4.102809, 22.038088], [5.516711, 0.758186, 0.519495], [7.754944, 2.038329, 1.41666], [9.97941, 3.325676, 2.343798], [5.52827, 0.734422, 3.292927], [7.753578, 2.034714, 3.981867], [10.087327, 3.127942, 5.165478], [5.754423, 2.920866, 16.051637], [10.20532, 8.06054, 15.071042], [8.001243, 1.642628, 14.357756], [5.746811, 2.93654, 13.446093], [10.199838, 8.069206, 12.493446], [7.97798, 1.639409, 11.647212], [5.743467, 2.933672, 10.727969], [5.742754, 0.351526, 9.81966], [7.96213, 1.649448, 8.935226], [5.740704, 2.925353, 8.003058], [5.727772, 0.369558, 7.056086], [7.967042, 1.648411, 6.378573], [5.779578, 5.43763, 17.301056], [8.018214, 6.679376, 18.552234], [10.268037, 7.966006, 19.514472], [5.811764, 5.392152, 20.217496], [8.023666, 6.665789, 21.152608], [10.273305, 7.95762, 22.107698], [7.747788, 4.616607, 0.532903], [9.976426, 5.886268, 1.417511], [12.205268, 7.186568, 2.352111], [7.758335, 4.592739, 3.294595], [9.980471, 5.892849, 3.983234], [12.318037, 6.984015, 5.175768], [7.964396, 6.753522, 16.043703], [7.979582, 4.196885, 15.330969], [10.204648, 5.460635, 14.354959], [7.957918, 6.767094, 13.444407], [7.974117, 4.206168, 12.566065], [10.200627, 5.489132, 11.647589], [7.96298, 6.778034, 10.727743], [7.97198, 4.210194, 9.823336], [10.192214, 5.511993, 8.93591], [7.96886, 6.785848, 8.004052], [7.957625, 4.227945, 7.067706], [10.193828, 5.506722, 6.380004], [5.778973, 0.288957, 17.292093]]}}, {"cell": "Σ3(111) tilt boundary with one Cr", "site": "in place of one Mo, 0.1 Å from site 2, 13 neighbours at 2.64–3.32 Å and the next at 3.92, +1.6 µB", "energy_from_the_grain_eV": 0.07, "dft_version": "0.2.0", "k_mesh": [5, 5, 2], "energy_eV": -475285.9182697485, "stress_GPa": [[2.5794, -0.004, 0.0258], [-0.004, 2.5765, -0.0898], [0.0258, -0.0898, 1.301]], "total_site_moment_bohr_magnetons": 1.14, "start_made_by": "relaxation in the learned potential PET-OMat", "start_angstrom": {"symbols": ["Mo", "Mo", "Mo", "Mo", "Mo", "Mo", "Mo", "Mo", "Mo", "Mo", "Mo", "Mo", "Mo", "Mo", "Mo", "Mo", "Mo", "Mo", "Mo", "Mo", "Mo", "Mo", "Mo", "Mo", "Mo", "Mo", "Mo", "Mo", "Mo", "Mo", "Mo", "Mo", "Mo", "Mo", "Mo", "Mo", "Mo", "Mo", "Mo", "Mo", "Mo", "Mo", "Mo", "Mo", "Mo", "Mo", "Mo", "Mo", "Mo", "Mo", "Mo", "Mo", "Mo", "Mo", "Mo", "Mo", "Mo", "Mo", "Mo", "Mo", "Mo", "Mo", "Mo", "Mo", "Mo", "Mo", "Mo", "Mo", "Mo", "Mo", "Mo", "Mo", "Mo", "Mo", "Mo", "Mo", "Mo", "Mo", "Mo", "Mo", "Mo", "Cr", "Mo", "Mo", "Mo", "Mo", "Mo", "Mo", "Mo", "Mo", "Mo", "Mo", "Mo", "Mo", "Mo", "Mo"], "cell": [[8.912657, 0.0, 0.0], [4.456328, 7.718587, 0.0], [-1.931076, 0.771859, 22.430559]], "positions": [[-0.899084, 1.565657, 17.308275], [1.410999, 2.72884, 18.515812], [3.634179, 4.022969, 19.223949], [-0.81514, 1.437991, 20.170823], [1.406668, 2.732615, 21.099437], [3.639104, 4.012409, 22.005576], [1.113384, 0.666494, 0.483222], [3.347288, 1.947828, 1.382532], [5.577573, 3.246064, 2.307078], [1.109496, 0.649726, 3.26228], [3.342623, 1.953532, 3.946635], [5.651059, 3.12967, 5.141588], [1.24815, 2.981981, 16.083443], [5.709602, 8.121701, 15.359207], [3.47391, 1.699893, 14.433691], [1.249971, 2.977166, 13.50218], [5.703521, 8.130468, 12.603806], [3.475381, 1.697131, 11.692932], [1.247505, 2.982501, 10.76458], [1.250047, 0.409859, 9.853702], [3.47362, 1.701981, 8.957115], [1.247067, 2.981497, 8.02024], [1.247972, 0.422902, 7.100992], [3.478034, 1.69452, 6.376383], [1.329609, 5.425828, 17.308657], [3.638402, 6.5885, 18.515736], [5.862634, 7.882641, 19.223758], [1.413051, 5.297393, 20.170853], [3.635851, 6.591698, 21.099364], [5.867335, 7.872429, 22.005472], [3.343095, 4.527782, 0.482219], [5.579547, 5.804793, 1.38313], [7.797723, 7.093731, 2.307077], [3.349172, 4.528914, 3.260414], [5.633405, 5.773799, 3.946527], [7.86165, 6.94163, 5.136269], [3.476747, 6.841189, 16.083059], [3.481249, 4.262006, 15.35933], [5.702111, 5.559131, 14.433577], [3.478476, 6.836508, 13.502378], [3.475123, 4.270738, 12.603901], [5.703506, 5.556594, 11.692684], [3.476422, 6.842102, 10.766273], [3.476496, 4.266086, 9.854439], [5.701104, 5.56236, 8.955954], [3.476564, 6.841817, 8.032368], [3.470452, 4.269177, 7.103418], [5.683338, 5.568637, 6.381998], [3.557889, 1.565835, 17.308303], [5.867144, 2.728388, 18.515679], [8.090911, 4.023129, 19.223597], [3.641458, 1.437846, 20.171213], [5.862827, 2.734159, 21.099714], [8.095981, 4.012278, 22.005515], [5.573083, 0.666408, 0.484371], [7.802692, 1.952921, 1.381203], [10.017827, 3.246168, 2.306428], [5.588298, 0.650187, 3.267715], [7.802779, 2.01555, 3.944093], [10.087182, 3.120867, 5.145562], [5.704691, 2.98191, 16.083501], [10.165578, 8.121532, 15.359043], [7.930192, 1.699837, 14.433533], [5.707028, 2.977025, 13.502284], [10.159536, 8.130431, 12.603686], [7.931721, 1.697254, 11.691349], [5.705887, 2.982328, 10.764819], [5.703501, 0.409515, 9.853592], [7.930044, 1.703407, 8.951106], [5.70869, 2.981853, 8.021101], [5.695908, 0.421592, 7.100951], [7.930138, 1.686078, 6.362964], [5.78571, 5.425141, 17.309739], [8.096072, 6.588536, 18.515587], [10.318867, 7.882622, 19.227597], [5.869313, 5.297546, 20.170486], [8.089758, 6.591655, 21.099428], [10.32371, 7.871638, 22.01004], [7.798976, 4.527279, 0.491523], [10.026164, 5.805057, 1.381672], [12.254392, 7.098979, 2.337124], [7.803061, 4.516179, 3.142152], [9.969259, 5.772033, 3.944127], [12.326426, 6.965872, 5.166664], [7.932549, 6.841099, 16.083413], [7.937658, 4.262153, 15.359312], [10.158538, 5.559234, 14.433703], [7.935086, 6.83616, 13.502375], [7.931765, 4.270847, 12.603469], [10.159914, 5.556594, 11.692065], [7.933093, 6.840291, 10.764983], [7.933585, 4.267472, 9.851269], [10.15848, 5.562051, 8.953763], [7.933715, 6.834365, 8.020619], [7.928447, 4.278722, 7.092294], [10.175693, 5.568284, 6.37184]]}, "relaxed_by_dft_angstrom": {"symbols": ["Mo", "Mo", "Mo", "Mo", "Mo", "Mo", "Mo", "Mo", "Mo", "Mo", "Mo", "Mo", "Mo", "Mo", "Mo", "Mo", "Mo", "Mo", "Mo", "Mo", "Mo", "Mo", "Mo", "Mo", "Mo", "Mo", "Mo", "Mo", "Mo", "Mo", "Mo", "Mo", "Mo", "Mo", "Mo", "Mo", "Mo", "Mo", "Mo", "Mo", "Mo", "Mo", "Mo", "Mo", "Mo", "Mo", "Mo", "Mo", "Mo", "Mo", "Mo", "Mo", "Mo", "Mo", "Mo", "Mo", "Mo", "Mo", "Mo", "Mo", "Mo", "Mo", "Mo", "Mo", "Mo", "Mo", "Mo", "Mo", "Mo", "Mo", "Mo", "Mo", "Mo", "Mo", "Mo", "Mo", "Mo", "Mo", "Mo", "Mo", "Mo", "Cr", "Mo", "Mo", "Mo", "Mo", "Mo", "Mo", "Mo", "Mo", "Mo", "Mo", "Mo", "Mo", "Mo", "Mo"], "cell": [[8.912657, 0.0, 0.0], [4.456328, 7.718587, 0.0], [-1.931076, 0.771859, 22.430559]], "positions": [[-0.899104, 1.566458, 17.307478], [1.40994, 2.728544, 18.516071], [3.632258, 4.021914, 19.223178], [-0.817752, 1.43764, 20.168932], [1.405343, 2.73255, 21.099238], [3.635843, 4.011706, 22.003741], [1.108962, 0.665504, 0.479421], [3.34617, 1.946408, 1.385475], [5.563987, 3.241616, 2.303469], [1.110912, 0.652684, 3.257226], [3.340822, 1.95315, 3.969346], [5.655345, 3.128261, 5.133722], [1.249543, 2.980364, 16.084066], [5.710829, 8.120595, 15.358361], [3.47478, 1.699685, 14.433247], [1.250721, 2.977731, 13.502324], [5.704662, 8.13059, 12.60488], [3.476586, 1.697291, 11.695656], [1.248336, 2.9832, 10.766245], [1.252667, 0.411052, 9.854978], [3.47479, 1.701905, 8.965363], [1.246607, 2.98317, 8.017048], [1.251446, 0.419217, 7.106343], [3.480246, 1.694297, 6.394228], [1.329528, 5.426376, 17.30757], [3.637706, 6.588098, 18.512886], [5.861265, 7.882938, 19.222757], [1.411744, 5.299057, 20.168842], [3.63319, 6.591999, 21.09497], [5.865964, 7.874644, 22.00288], [3.341602, 4.531733, 0.478972], [5.584137, 5.801584, 1.381045], [7.795025, 7.106563, 2.302151], [3.346356, 4.525903, 3.254344], [5.610753, 5.786001, 3.950867], [7.863092, 6.94324, 5.129564], [3.477787, 6.839806, 16.080684], [3.482783, 4.261306, 15.359151], [5.703642, 5.558385, 14.431856], [3.479824, 6.836223, 13.502446], [3.476103, 4.2702, 12.60477], [5.704391, 5.556472, 11.692753], [3.477525, 6.84167, 10.767887], [3.47734, 4.264964, 9.855098], [5.704652, 5.560742, 8.957521], [3.478773, 6.840698, 8.037912], [3.473702, 4.270127, 7.106575], [5.68326, 5.570178, 6.385913], [3.557764, 1.566602, 17.308287], [5.865264, 2.729804, 18.514488], [8.090436, 4.021881, 19.222967], [3.641674, 1.437433, 20.169781], [5.862149, 2.732159, 21.095522], [8.096462, 4.011536, 22.003946], [5.573752, 0.665927, 0.48031], [7.800418, 1.960806, 1.380736], [10.027914, 3.240254, 2.302115], [5.57999, 0.653898, 3.263707], [7.801993, 2.000706, 3.946656], [10.081162, 3.123242, 5.136048], [5.706087, 2.98001, 16.082157], [10.1668, 8.121057, 15.357869], [7.931844, 1.70013, 14.432347], [5.709077, 2.977699, 13.501989], [10.16031, 8.130343, 12.605428], [7.932994, 1.696667, 11.692003], [5.706708, 2.982927, 10.766117], [5.70326, 0.410472, 9.854828], [7.932199, 1.704445, 8.954368], [5.712076, 2.982651, 8.019947], [5.696896, 0.418916, 7.109149], [7.931964, 1.677618, 6.368732], [5.785946, 5.425164, 17.311799], [8.092812, 6.58831, 18.513482], [10.317497, 7.881765, 19.225231], [5.86797, 5.297743, 20.174178], [8.090573, 6.591839, 21.095167], [10.322741, 7.871623, 22.011324], [7.797364, 4.527185, 0.471035], [10.017798, 5.8023, 1.379512], [12.251027, 7.101464, 2.335005], [7.800972, 4.517977, 3.167757], [9.983867, 5.780272, 3.943427], [12.325432, 6.968479, 5.181831], [7.934548, 6.839876, 16.081176], [7.938749, 4.261488, 15.36072], [10.159307, 5.557801, 14.432208], [7.936275, 6.835298, 13.501759], [7.932358, 4.270919, 12.603598], [10.161425, 5.55633, 11.692431], [7.934048, 6.840877, 10.766058], [7.934867, 4.267552, 9.850487], [10.158456, 5.560055, 8.954934], [7.936141, 6.832616, 8.020742], [7.930564, 4.276293, 7.075684], [10.183188, 5.57234, 6.37241]]}}, {"cell": "clean Σ5(310) tilt boundary", "k_mesh": [4, 3, 2], "energy_eV": -536478.7036538422, "stress_GPa": [[3.341, 0.0, -0.0], [0.0, 1.9473, -0.0], [-0.0, -0.0, 0.4191]], "total_site_moment_bohr_magnetons": 0.0, "start_made_by": "relaxation in the learned potential PET-OMat", "start_angstrom": {"symbols": ["Mo", "Mo", "Mo", "Mo", "Mo", "Mo", "Mo", "Mo", "Mo", "Mo", "Mo", "Mo", "Mo", "Mo", "Mo", "Mo", "Mo", "Mo", "Mo", "Mo", "Mo", "Mo", "Mo", "Mo", "Mo", "Mo", "Mo", "Mo", "Mo", "Mo", "Mo", "Mo", "Mo", "Mo", "Mo", "Mo", "Mo", "Mo", "Mo", "Mo", "Mo", "Mo", "Mo", "Mo", "Mo", "Mo", "Mo", "Mo", "Mo", "Mo", "Mo", "Mo", "Mo", "Mo", "Mo", "Mo", "Mo", "Mo", "Mo", "Mo", "Mo", "Mo", "Mo", "Mo", "Mo", "Mo", "Mo", "Mo", "Mo", "Mo", "Mo", "Mo", "Mo", "Mo", "Mo", "Mo", "Mo", "Mo", "Mo", "Mo", "Mo", "Mo", "Mo", "Mo", "Mo", "Mo", "Mo", "Mo", "Mo", "Mo", "Mo", "Mo", "Mo", "Mo", "Mo", "Mo", "Mo", "Mo", "Mo", "Mo", "Mo", "Mo", "Mo", "Mo", "Mo", "Mo", "Mo", "Mo"], "cell": [[9.4533, 0.0, 0.0], [0.0, 9.964653, 0.0], [0.0, 0.0, 18.447028]], "positions": [[1.595761, 3.231498, 14.533209], [3.253524, 1.236072, 15.439747], [3.229547, 4.246029, 16.446156], [1.664673, 2.236497, 17.459469], [0.089123, 0.262707, 18.42249], [3.229547, 3.235501, 0.988775], [1.677974, 1.263132, 1.995184], [1.595761, 4.250032, 2.901722], [3.5426, 2.213315, 4.105708], [1.96705, 0.285889, 13.329222], [2.338338, 3.231498, 12.125236], [0.680576, 1.236072, 11.218698], [3.855652, 4.246029, 10.212289], [2.269427, 2.236497, 9.198976], [0.693877, 0.262707, 8.235955], [3.855652, 3.235501, 7.222642], [2.256126, 1.263132, 6.216233], [2.338338, 4.250032, 5.309695], [3.171311, 8.213825, 14.533209], [4.829074, 6.218399, 15.439747], [4.805097, 9.228356, 16.446156], [3.240223, 7.218823, 17.459469], [1.664673, 5.245033, 18.42249], [4.805097, 8.217828, 0.988775], [3.253524, 6.245458, 1.995184], [3.171311, 9.232358, 2.901722], [5.11815, 7.195641, 4.105708], [3.5426, 5.268216, 13.329222], [3.913888, 8.213825, 12.125236], [2.256126, 6.218399, 11.218698], [5.431202, 9.228356, 10.212289], [3.844977, 7.218823, 9.198976], [2.269427, 5.245033, 8.235955], [5.431202, 8.217828, 7.222642], [3.831676, 6.245458, 6.216233], [3.913888, 9.232358, 5.309695], [4.746861, 3.231498, 14.533209], [6.404624, 1.236072, 15.439747], [6.380647, 4.246029, 16.446156], [4.815773, 2.236497, 17.459469], [3.240223, 0.262707, 18.42249], [6.380647, 3.235501, 0.988775], [4.829074, 1.263132, 1.995184], [4.746861, 4.250032, 2.901722], [6.6937, 2.213315, 4.105708], [5.11815, 0.285889, 13.329222], [5.489438, 3.231498, 12.125236], [3.831676, 1.236072, 11.218698], [7.006752, 4.246029, 10.212289], [5.420527, 2.236497, 9.198976], [3.844977, 0.262707, 8.235955], [7.006752, 3.235501, 7.222642], [5.407226, 1.263132, 6.216233], [5.489438, 4.250032, 5.309695], [6.322411, 8.213825, 14.533209], [7.980174, 6.218399, 15.439747], [7.956197, 9.228356, 16.446156], [6.391323, 7.218823, 17.459469], [4.815773, 5.245033, 18.42249], [7.956197, 8.217828, 0.988775], [6.404624, 6.245458, 1.995184], [6.322411, 9.232358, 2.901722], [8.26925, 7.195641, 4.105708], [6.6937, 5.268216, 13.329222], [7.064988, 8.213825, 12.125236], [5.407226, 6.218399, 11.218698], [8.582302, 9.228356, 10.212289], [6.996077, 7.218823, 9.198976], [5.420527, 5.245033, 8.235955], [8.582302, 8.217828, 7.222642], [6.982776, 6.245458, 6.216233], [7.064988, 9.232358, 5.309695], [7.897961, 3.231498, 14.533209], [0.102424, 1.236072, 15.439747], [0.078447, 4.246029, 16.446156], [7.966873, 2.236497, 17.459469], [6.391323, 0.262707, 18.42249], [0.078447, 3.235501, 0.988775], [7.980174, 1.263132, 1.995184], [7.897961, 4.250032, 2.901722], [0.3915, 2.213315, 4.105708], [8.26925, 0.285889, 13.329222], [8.640538, 3.231498, 12.125236], [6.982776, 1.236072, 11.218698], [0.704552, 4.246029, 10.212289], [8.571627, 2.236497, 9.198976], [6.996077, 0.262707, 8.235955], [0.704552, 3.235501, 7.222642], [8.558326, 1.263132, 6.216233], [8.640538, 4.250032, 5.309695], [0.020211, 8.213825, 14.533209], [1.677974, 6.218399, 15.439747], [1.653997, 9.228356, 16.446156], [0.089123, 7.218823, 17.459469], [7.966873, 5.245033, 18.42249], [1.653997, 8.217828, 0.988775], [0.102424, 6.245458, 1.995184], [0.020211, 9.232358, 2.901722], [1.96705, 7.195641, 4.105708], [0.3915, 5.268216, 13.329222], [0.762788, 8.213825, 12.125236], [8.558326, 6.218399, 11.218698], [2.280102, 9.228356, 10.212289], [0.693877, 7.218823, 9.198976], [8.571627, 5.245033, 8.235955], [2.280102, 8.217828, 7.222642], [0.680576, 6.245458, 6.216233], [0.762788, 9.232358, 5.309695]]}, "relaxed_by_dft_angstrom": {"symbols": ["Mo", "Mo", "Mo", "Mo", "Mo", "Mo", "Mo", "Mo", "Mo", "Mo", "Mo", "Mo", "Mo", "Mo", "Mo", "Mo", "Mo", "Mo", "Mo", "Mo", "Mo", "Mo", "Mo", "Mo", "Mo", "Mo", "Mo", "Mo", "Mo", "Mo", "Mo", "Mo", "Mo", "Mo", "Mo", "Mo", "Mo", "Mo", "Mo", "Mo", "Mo", "Mo", "Mo", "Mo", "Mo", "Mo", "Mo", "Mo", "Mo", "Mo", "Mo", "Mo", "Mo", "Mo", "Mo", "Mo", "Mo", "Mo", "Mo", "Mo", "Mo", "Mo", "Mo", "Mo", "Mo", "Mo", "Mo", "Mo", "Mo", "Mo", "Mo", "Mo", "Mo", "Mo", "Mo", "Mo", "Mo", "Mo", "Mo", "Mo", "Mo", "Mo", "Mo", "Mo", "Mo", "Mo", "Mo", "Mo", "Mo", "Mo", "Mo", "Mo", "Mo", "Mo", "Mo", "Mo", "Mo", "Mo", "Mo", "Mo", "Mo", "Mo", "Mo", "Mo", "Mo", "Mo", "Mo", "Mo"], "cell": [[9.4533, 0.0, 0.0], [0.0, 9.964653, 0.0], [0.0, 0.0, 18.447028]], "positions": [[1.545399, 3.231397, 14.525687], [3.215386, 1.236383, 15.444027], [3.210681, 4.246553, 16.451432], [1.638104, 2.239576, 17.453276], [0.062554, 0.259628, 18.428683], [3.210681, 3.234977, 0.983498], [1.639836, 1.262821, 1.990903], [1.545399, 4.250133, 2.909244], [3.5426, 2.216938, 4.105708], [1.96705, 0.282266, 13.329222], [2.388701, 3.231397, 12.132758], [0.718713, 1.236383, 11.214417], [3.874518, 4.246553, 10.207012], [2.295996, 2.239576, 9.205169], [0.720446, 0.259628, 8.229762], [3.874518, 3.234977, 7.227918], [2.294263, 1.262821, 6.220513], [2.388701, 4.250133, 5.302173], [3.120949, 8.213724, 14.525687], [4.790936, 6.218709, 15.444027], [4.786231, 9.22888, 16.451432], [3.213654, 7.221902, 17.453276], [1.638104, 5.241955, 18.428683], [4.786231, 8.217304, 0.983498], [3.215386, 6.245147, 1.990903], [3.120949, 9.23246, 2.909244], [5.11815, 7.199264, 4.105708], [3.5426, 5.264593, 13.329222], [3.964251, 8.213724, 12.132758], [2.294263, 6.218709, 11.214417], [5.450068, 9.22888, 10.207012], [3.871546, 7.221902, 9.205169], [2.295996, 5.241955, 8.229762], [5.450068, 8.217304, 7.227918], [3.869813, 6.245147, 6.220513], [3.964251, 9.23246, 5.302173], [4.696499, 3.231397, 14.525687], [6.366486, 1.236383, 15.444027], [6.361781, 4.246553, 16.451432], [4.789204, 2.239576, 17.453276], [3.213654, 0.259628, 18.428683], [6.361781, 3.234977, 0.983498], [4.790936, 1.262821, 1.990903], [4.696499, 4.250133, 2.909244], [6.6937, 2.216938, 4.105708], [5.11815, 0.282266, 13.329222], [5.539801, 3.231397, 12.132758], [3.869813, 1.236383, 11.214417], [7.025618, 4.246553, 10.207012], [5.447096, 2.239576, 9.205169], [3.871546, 0.259628, 8.229762], [7.025618, 3.234977, 7.227918], [5.445363, 1.262821, 6.220513], [5.539801, 4.250133, 5.302173], [6.272049, 8.213724, 14.525687], [7.942036, 6.218709, 15.444027], [7.937331, 9.22888, 16.451432], [6.364754, 7.221902, 17.453276], [4.789204, 5.241955, 18.428683], [7.937331, 8.217304, 0.983498], [6.366486, 6.245147, 1.990903], [6.272049, 9.23246, 2.909244], [8.26925, 7.199264, 4.105708], [6.6937, 5.264593, 13.329222], [7.115351, 8.213724, 12.132758], [5.445363, 6.218709, 11.214417], [8.601168, 9.22888, 10.207012], [7.022646, 7.221902, 9.205169], [5.447096, 5.241955, 8.229762], [8.601168, 8.217304, 7.227918], [7.020913, 6.245147, 6.220513], [7.115351, 9.23246, 5.302173], [7.847599, 3.231397, 14.525687], [0.064286, 1.236383, 15.444027], [0.059581, 4.246553, 16.451432], [7.940304, 2.239576, 17.453276], [6.364754, 0.259628, 18.428683], [0.059581, 3.234977, 0.983498], [7.942036, 1.262821, 1.990903], [7.847599, 4.250133, 2.909244], [0.3915, 2.216938, 4.105708], [8.26925, 0.282266, 13.329222], [8.690901, 3.231397, 12.132758], [7.020913, 1.236383, 11.214417], [0.723418, 4.246553, 10.207012], [8.598196, 2.239576, 9.205169], [7.022646, 0.259628, 8.229762], [0.723418, 3.234977, 7.227918], [8.596463, 1.262821, 6.220513], [8.690901, 4.250133, 5.302173], [-0.030151, 8.213724, 14.525687], [1.639836, 6.218709, 15.444027], [1.635131, 9.22888, 16.451432], [0.062554, 7.221902, 17.453276], [7.940304, 5.241955, 18.428683], [1.635131, 8.217304, 0.983498], [0.064286, 6.245147, 1.990903], [-0.030151, 9.23246, 2.909244], [1.96705, 7.199264, 4.105708], [0.3915, 5.264593, 13.329222], [0.813151, 8.213724, 12.132758], [8.596463, 6.218709, 11.214417], [2.298968, 9.22888, 10.207012], [0.720446, 7.221902, 9.205169], [8.598196, 5.241955, 8.229762], [2.298968, 8.217304, 7.227918], [0.718713, 6.245147, 6.220513], [0.813151, 9.23246, 5.302173]]}}, {"cell": "Σ5(310) tilt boundary with one Cr", "site": "in place of one Mo, 0.1 Å from site 2, with like sites only 2.54 Å apart, 13 neighbours at 2.49–3.37 Å and the next at 4.03, +1.5 µB", "energy_from_the_grain_eV": -0.212, "dft_version": "0.2.0", "k_mesh": [4, 3, 2], "energy_eV": -534893.4039964441, "stress_GPa": [[3.7515, 0.0492, 0.0945], [0.0492, 2.3914, -0.1397], [0.0945, -0.1397, 1.0574]], "total_site_moment_bohr_magnetons": 1.14, "start_made_by": "relaxation in the learned potential PET-OMat", "start_angstrom": {"symbols": ["Mo", "Mo", "Mo", "Mo", "Mo", "Mo", "Mo", "Mo", "Mo", "Mo", "Mo", "Mo", "Mo", "Mo", "Mo", "Mo", "Mo", "Mo", "Mo", "Mo", "Mo", "Mo", "Mo", "Mo", "Mo", "Mo", "Mo", "Mo", "Mo", "Mo", "Mo", "Mo", "Mo", "Mo", "Mo", "Mo", "Mo", "Mo", "Mo", "Mo", "Mo", "Mo", "Mo", "Mo", "Mo", "Mo", "Mo", "Mo", "Mo", "Mo", "Mo", "Mo", "Mo", "Mo", "Mo", "Mo", "Mo", "Mo", "Mo", "Mo", "Mo", "Cr", "Mo", "Mo", "Mo", "Mo", "Mo", "Mo", "Mo", "Mo", "Mo", "Mo", "Mo", "Mo", "Mo", "Mo", "Mo", "Mo", "Mo", "Mo", "Mo", "Mo", "Mo", "Mo", "Mo", "Mo", "Mo", "Mo", "Mo", "Mo", "Mo", "Mo", "Mo", "Mo", "Mo", "Mo", "Mo", "Mo", "Mo", "Mo", "Mo", "Mo", "Mo", "Mo", "Mo", "Mo", "Mo", "Mo"], "cell": [[9.4533, 0.0, 0.0], [0.0, 9.964653, 0.0], [0.0, 0.0, 18.447028]], "positions": [[1.54865, 3.228763, 14.535648], [3.219548, 1.230906, 15.459651], [3.216981, 4.240249, 16.465807], [1.646057, 2.231172, 17.469447], [0.068685, 0.251882, 18.444325], [3.219038, 3.223857, 0.999707], [1.652868, 1.253358, 2.009851], [1.55193, 4.247622, 2.913617], [3.541497, 2.219372, 4.113329], [1.968398, 0.283232, 13.339256], [2.384648, 3.237478, 12.138804], [0.715224, 1.244146, 11.219413], [3.871189, 4.256988, 10.211464], [2.289923, 2.249625, 9.210406], [0.711447, 0.268023, 8.229781], [3.868817, 3.25143, 7.231733], [2.284298, 1.27645, 6.229741], [2.385373, 4.261782, 5.307229], [3.12445, 8.211711, 14.533745], [4.794917, 6.213907, 15.457007], [4.793331, 9.221663, 16.469158], [3.222647, 7.216857, 17.466276], [1.645183, 5.234352, 18.440458], [4.813374, 8.217946, 1.014278], [3.22593, 6.241878, 2.002587], [3.148899, 9.224403, 2.912134], [5.140993, 7.273262, 4.086137], [3.544723, 5.264355, 13.33866], [3.961486, 8.220694, 12.135837], [2.292305, 6.227574, 11.221642], [5.446242, 9.237564, 10.206616], [3.867498, 7.232877, 9.201656], [2.292018, 5.2552, 8.232534], [5.446527, 8.235862, 7.214011], [3.870161, 6.263931, 6.206698], [3.957155, 9.259707, 5.305948], [4.7005, 3.227443, 14.537932], [6.370075, 1.229942, 15.461916], [6.366846, 4.23972, 16.466409], [4.797172, 2.227832, 17.478755], [3.227269, 0.252106, 18.448106], [6.366469, 3.220073, 1.002736], [4.83156, 1.214288, 2.041394], [4.700382, 4.246339, 2.91447], [6.686206, 2.20977, 4.104255], [5.120392, 0.283529, 13.339687], [5.537063, 3.23815, 12.139628], [3.867505, 1.244583, 11.221333], [7.021477, 4.257221, 10.20976], [5.441968, 2.251142, 9.210167], [3.865516, 0.271718, 8.234405], [7.019845, 3.249464, 7.228836], [5.437636, 1.279275, 6.230783], [5.538404, 4.265947, 5.303515], [6.27487, 8.2118, 14.533977], [7.945335, 6.214018, 15.456452], [7.943748, 9.222516, 16.467188], [6.371386, 7.215813, 17.46994], [4.796422, 5.236442, 18.442692], [7.932508, 8.217482, 1.010618], [6.373914, 6.249649, 2.012292], [6.311765, 9.202419, 2.85346], [8.265044, 7.204734, 4.096619], [6.695176, 5.265852, 13.338651], [7.111791, 8.221151, 12.13566], [5.444197, 6.228038, 11.217805], [8.595635, 9.236009, 10.203621], [7.01752, 7.234665, 9.19904], [5.442329, 5.258081, 8.228547], [8.583042, 8.234109, 7.204877], [7.014213, 6.267862, 6.212575], [7.088246, 9.259217, 5.190028], [7.850035, 3.228465, 14.536394], [0.067736, 1.23111, 15.457846], [0.064509, 4.239861, 16.464685], [7.946569, 2.229875, 17.473695], [6.372891, 0.245833, 18.457539], [0.064539, 3.223073, 0.997046], [7.938567, 1.233293, 2.025892], [7.853386, 4.242123, 2.913932], [0.389906, 2.219967, 4.112068], [8.269841, 0.284639, 13.338008], [8.686575, 3.237777, 12.138595], [7.018339, 1.243073, 11.213729], [0.718998, 4.256276, 10.211285], [8.592231, 2.248675, 9.20655], [7.017147, 0.265354, 8.210976], [0.71589, 3.244836, 7.231439], [8.579917, 1.26842, 6.214735], [8.687601, 4.258862, 5.304551], [-0.028328, 8.212439, 14.532063], [1.643489, 6.214726, 15.457278], [1.642243, 9.224085, 16.464349], [0.06876, 7.216664, 17.463659], [7.945695, 5.235721, 18.441629], [1.646572, 8.210975, 0.992892], [0.071669, 6.238258, 1.996686], [-0.029502, 9.221132, 2.911638], [1.968073, 7.204675, 4.11158], [0.392632, 5.265379, 13.33808], [0.808267, 8.220599, 12.135183], [8.593817, 6.22775, 11.218056], [2.29422, 9.23724, 10.20965], [0.713479, 7.232574, 9.203984], [8.59265, 5.256351, 8.229917], [2.29174, 8.228606, 7.227808], [0.713147, 6.257115, 6.222083], [0.804635, 9.244531, 5.303906]]}, "relaxed_by_dft_angstrom": {"symbols": ["Mo", "Mo", "Mo", "Mo", "Mo", "Mo", "Mo", "Mo", "Mo", "Mo", "Mo", "Mo", "Mo", "Mo", "Mo", "Mo", "Mo", "Mo", "Mo", "Mo", "Mo", "Mo", "Mo", "Mo", "Mo", "Mo", "Mo", "Mo", "Mo", "Mo", "Mo", "Mo", "Mo", "Mo", "Mo", "Mo", "Mo", "Mo", "Mo", "Mo", "Mo", "Mo", "Mo", "Mo", "Mo", "Mo", "Mo", "Mo", "Mo", "Mo", "Mo", "Mo", "Mo", "Mo", "Mo", "Mo", "Mo", "Mo", "Mo", "Mo", "Mo", "Cr", "Mo", "Mo", "Mo", "Mo", "Mo", "Mo", "Mo", "Mo", "Mo", "Mo", "Mo", "Mo", "Mo", "Mo", "Mo", "Mo", "Mo", "Mo", "Mo", "Mo", "Mo", "Mo", "Mo", "Mo", "Mo", "Mo", "Mo", "Mo", "Mo", "Mo", "Mo", "Mo", "Mo", "Mo", "Mo", "Mo", "Mo", "Mo", "Mo", "Mo", "Mo", "Mo", "Mo", "Mo", "Mo", "Mo"], "cell": [[9.4533, 0.0, 0.0], [0.0, 9.964653, 0.0], [0.0, 0.0, 18.447028]], "positions": [[1.544458, 3.230155, 14.533486], [3.220355, 1.233291, 15.46005], [3.212604, 4.240961, 16.464643], [1.641022, 2.233121, 17.468421], [0.065268, 0.254612, 18.442601], [3.213287, 3.224175, 1.000766], [1.650776, 1.250789, 2.00884], [1.543181, 4.245618, 2.917552], [3.537119, 2.216329, 4.112201], [1.968674, 0.284853, 13.338177], [2.388827, 3.238005, 12.140363], [0.717491, 1.243588, 11.217415], [3.875344, 4.256424, 10.21119], [2.294768, 2.24961, 9.211422], [0.716701, 0.268292, 8.22817], [3.874208, 3.250898, 7.231045], [2.28501, 1.277334, 6.230732], [2.390235, 4.258096, 5.306632], [3.122328, 8.213224, 14.533721], [4.796076, 6.214329, 15.45773], [4.788022, 9.223168, 16.463318], [3.216592, 7.216498, 17.465053], [1.63986, 5.237287, 18.440899], [4.800083, 8.212733, 1.003609], [3.222929, 6.240043, 2.003143], [3.148154, 9.221735, 2.911566], [5.137094, 7.268062, 4.098802], [3.544443, 5.265743, 13.338784], [3.967011, 8.221256, 12.138306], [2.293329, 6.227182, 11.220833], [5.450694, 9.23682, 10.209096], [3.872492, 7.232391, 9.201487], [2.295014, 5.255718, 8.233196], [5.451252, 8.233709, 7.218156], [3.871642, 6.261346, 6.203329], [3.967348, 9.262986, 5.300382], [4.69658, 3.229423, 14.535221], [6.370799, 1.231346, 15.464117], [6.362167, 4.240804, 16.463088], [4.791791, 2.229807, 17.472804], [3.221596, 0.253105, 18.447043], [6.361418, 3.224759, 1.001497], [4.821925, 1.226049, 2.028675], [4.696297, 4.24836, 2.919788], [6.676933, 2.202524, 4.099543], [5.120076, 0.286603, 13.33799], [5.541476, 3.240046, 12.141659], [3.868895, 1.243376, 11.219065], [7.026414, 4.256408, 10.209865], [5.447736, 2.250581, 9.211903], [3.869571, 0.271529, 8.233574], [7.024912, 3.248471, 7.22949], [5.43736, 1.280356, 6.234399], [5.543, 4.261208, 5.303348], [6.270841, 8.21309, 14.532296], [7.946211, 6.214583, 15.456993], [7.939061, 9.224618, 16.459888], [6.365942, 7.215682, 17.467056], [4.79153, 5.234878, 18.442275], [7.93626, 8.21177, 0.995189], [6.37144, 6.253162, 2.01129], [6.302806, 9.204956, 2.867224], [8.264155, 7.197118, 4.108138], [6.697503, 5.266547, 13.335903], [7.116282, 8.221835, 12.138095], [5.444547, 6.226873, 11.216804], [8.600901, 9.235664, 10.205763], [7.021683, 7.233916, 9.202124], [5.445663, 5.257361, 8.228443], [8.591101, 8.23505, 7.209096], [7.013932, 6.261888, 6.217565], [7.098909, 9.253654, 5.226363], [7.846052, 3.228549, 14.533598], [0.068885, 1.233177, 15.457681], [0.06004, 4.240806, 16.461921], [7.942751, 2.231621, 17.468222], [6.368622, 0.246636, 18.460284], [0.060575, 3.22464, 0.997795], [7.942984, 1.241593, 2.015204], [7.845867, 4.239207, 2.918554], [0.384609, 2.218129, 4.113651], [8.271196, 0.28661, 13.336757], [8.692377, 3.238923, 12.141322], [7.020288, 1.243128, 11.214242], [0.724196, 4.255819, 10.211906], [8.597689, 2.248168, 9.208248], [7.022722, 0.267836, 8.218216], [0.721204, 3.245976, 7.231671], [8.582253, 1.269403, 6.217335], [8.692115, 4.254832, 5.302289], [-0.031886, 8.213393, 14.532041], [1.645603, 6.21529, 15.45483], [1.637592, 9.224148, 16.461448], [0.064603, 7.217988, 17.463449], [7.940414, 5.23491, 18.442374], [1.64199, 8.211806, 0.994853], [0.06866, 6.237263, 1.996234], [-0.041192, 9.215956, 2.910825], [1.965853, 7.201943, 4.111326], [0.394223, 5.269424, 13.336442], [0.813152, 8.221187, 12.136631], [8.5952, 6.227128, 11.215998], [2.298281, 9.235994, 10.21111], [0.719077, 7.232278, 9.204614], [8.596091, 5.255265, 8.230149], [2.297011, 8.228167, 7.224595], [0.714768, 6.257899, 6.22247], [0.818496, 9.245934, 5.295152]]}}, {"cell": "Σ5(310) tilt boundary with one Cr", "site": "in place of one Mo, 0.1 Å from site 3, 13 neighbours at 2.57–3.15 Å and the next at 4.04", "energy_from_the_grain_eV": -0.048, "dft_version": "0.2.0", "k_mesh": [4, 3, 2], "energy_eV": -534893.2413095605, "stress_GPa": [[3.9775, -0.0991, -0.0546], [-0.0991, 2.5786, 0.1231], [-0.0546, 0.1231, 0.9581]], "total_site_moment_bohr_magnetons": 0.0, "start_made_by": "relaxation in the learned potential PET-OMat", "start_angstrom": {"symbols": ["Mo", "Mo", "Mo", "Mo", "Mo", "Mo", "Mo", "Mo", "Mo", "Mo", "Mo", "Mo", "Mo", "Mo", "Mo", "Mo", "Mo", "Mo", "Mo", "Mo", "Mo", "Mo", "Mo", "Mo", "Mo", "Mo", "Mo", "Mo", "Mo", "Mo", "Mo", "Mo", "Mo", "Mo", "Mo", "Mo", "Mo", "Mo", "Mo", "Mo", "Mo", "Mo", "Cr", "Mo", "Mo", "Mo", "Mo", "Mo", "Mo", "Mo", "Mo", "Mo", "Mo", "Mo", "Mo", "Mo", "Mo", "Mo", "Mo", "Mo", "Mo", "Mo", "Mo", "Mo", "Mo", "Mo", "Mo", "Mo", "Mo", "Mo", "Mo", "Mo", "Mo", "Mo", "Mo", "Mo", "Mo", "Mo", "Mo", "Mo", "Mo", "Mo", "Mo", "Mo", "Mo", "Mo", "Mo", "Mo", "Mo", "Mo", "Mo", "Mo", "Mo", "Mo", "Mo", "Mo", "Mo", "Mo", "Mo", "Mo", "Mo", "Mo", "Mo", "Mo", "Mo", "Mo", "Mo", "Mo"], "cell": [[9.4533, 0.0, 0.0], [0.0, 9.964653, 0.0], [0.0, 0.0, 18.447028]], "positions": [[1.545565, 3.236856, 14.533944], [3.213418, 1.241087, 15.457334], [3.211128, 4.253517, 16.4649], [1.63938, 2.246117, 17.463655], [0.061528, 0.266133, 18.43975], [3.22104, 3.228491, 0.995462], [1.654521, 1.270325, 1.994726], [1.550906, 4.248446, 2.911462], [3.585172, 2.152843, 4.054516], [1.968888, 0.284803, 13.337623], [2.391247, 3.231851, 12.139368], [0.720937, 1.236389, 11.218077], [3.878421, 4.243542, 10.209279], [2.300074, 2.236808, 9.206883], [0.724836, 0.258587, 8.231468], [3.881477, 3.228844, 7.222523], [2.301328, 1.257665, 6.21659], [2.41135, 4.232567, 5.289827], [3.121688, 8.219785, 14.536639], [4.789641, 6.224568, 15.455644], [4.785978, 9.236805, 16.464996], [3.213033, 7.231774, 17.469034], [1.637125, 5.249792, 18.440926], [4.781714, 8.239632, 0.995922], [3.220039, 6.25009, 2.006598], [3.139047, 9.270107, 2.907623], [5.115734, 7.215075, 4.106969], [3.544026, 5.266871, 13.33841], [3.966997, 8.213587, 12.14134], [2.296601, 6.217979, 11.218029], [5.452875, 9.227076, 10.212499], [3.874881, 7.218466, 9.209504], [2.300833, 5.235938, 8.228618], [5.451907, 8.21331, 7.232809], [3.875414, 6.238656, 6.220929], [3.953955, 9.222418, 5.313642], [4.697146, 3.236651, 14.535487], [6.364624, 1.241313, 15.456777], [6.361423, 4.252625, 16.466756], [4.78859, 2.244297, 17.469354], [3.225538, 0.276035, 18.453193], [6.346501, 3.223352, 1.000784], [4.780805, 1.279879, 1.941506], [4.699356, 4.221505, 2.908279], [6.687206, 2.219371, 4.105497], [5.120042, 0.284604, 13.33792], [5.542323, 3.231784, 12.140076], [3.872082, 1.236259, 11.219009], [7.029766, 4.244199, 10.21053], [5.451238, 2.236579, 9.20643], [3.875208, 0.257191, 8.232105], [7.032007, 3.232177, 7.226005], [5.446237, 1.256038, 6.211889], [5.547587, 4.249131, 5.300638], [6.273076, 8.219389, 14.536477], [7.940359, 6.224581, 15.456184], [7.936045, 9.235648, 16.465592], [6.363499, 7.231177, 17.469007], [4.787874, 5.249296, 18.443406], [7.925706, 8.233042, 1.003636], [6.364319, 6.259696, 2.009493], [6.214306, 9.308792, 2.915641], [8.263253, 7.209218, 4.106057], [6.694946, 5.267308, 13.33874], [7.118145, 8.214001, 12.140956], [5.447802, 6.218178, 11.219008], [8.603901, 9.227301, 10.212122], [7.026426, 7.21924, 9.210049], [5.451922, 5.238439, 8.232209], [8.601106, 8.214814, 7.229337], [7.026612, 6.244249, 6.223804], [7.109866, 9.231338, 5.298268], [7.847841, 3.237459, 14.534813], [0.062437, 1.241949, 15.455078], [0.059253, 4.253695, 16.463698], [7.936446, 2.24635, 17.465189], [6.35308, 0.272085, 18.448843], [0.057663, 3.240261, 0.992093], [7.923107, 1.273175, 1.995598], [7.845426, 4.253253, 2.911651], [0.399409, 2.21834, 4.111368], [8.270846, 0.284426, 13.338437], [8.693564, 3.231722, 12.13979], [7.02313, 1.236641, 11.218527], [0.727339, 4.244184, 10.209639], [8.602693, 2.237642, 9.206571], [7.026506, 0.257012, 8.231512], [0.73259, 3.231834, 7.223543], [8.598302, 1.260287, 6.21941], [8.699753, 4.250274, 5.301045], [-0.028332, 8.220081, 14.538267], [1.638662, 6.223892, 15.454633], [1.634666, 9.235149, 16.464644], [0.060885, 7.228715, 17.46879], [7.937701, 5.250384, 18.442792], [1.632915, 8.227147, 0.997894], [0.06512, 6.253733, 2.002617], [-0.040165, 9.246764, 2.917574], [1.969135, 7.211132, 4.107], [0.392844, 5.267177, 13.338306], [0.815866, 8.213644, 12.141289], [8.598798, 6.218346, 11.218353], [2.301653, 9.227097, 10.212858], [0.723529, 7.219062, 9.208081], [8.603547, 5.238443, 8.230824], [2.29756, 8.210488, 7.235326], [0.728241, 6.240063, 6.218198], [0.812228, 9.231406, 5.308134]]}, "relaxed_by_dft_angstrom": {"symbols": ["Mo", "Mo", "Mo", "Mo", "Mo", "Mo", "Mo", "Mo", "Mo", "Mo", "Mo", "Mo", "Mo", "Mo", "Mo", "Mo", "Mo", "Mo", "Mo", "Mo", "Mo", "Mo", "Mo", "Mo", "Mo", "Mo", "Mo", "Mo", "Mo", "Mo", "Mo", "Mo", "Mo", "Mo", "Mo", "Mo", "Mo", "Mo", "Mo", "Mo", "Mo", "Mo", "Cr", "Mo", "Mo", "Mo", "Mo", "Mo", "Mo", "Mo", "Mo", "Mo", "Mo", "Mo", "Mo", "Mo", "Mo", "Mo", "Mo", "Mo", "Mo", "Mo", "Mo", "Mo", "Mo", "Mo", "Mo", "Mo", "Mo", "Mo", "Mo", "Mo", "Mo", "Mo", "Mo", "Mo", "Mo", "Mo", "Mo", "Mo", "Mo", "Mo", "Mo", "Mo", "Mo", "Mo", "Mo", "Mo", "Mo", "Mo", "Mo", "Mo", "Mo", "Mo", "Mo", "Mo", "Mo", "Mo", "Mo", "Mo", "Mo", "Mo", "Mo", "Mo", "Mo", "Mo", "Mo", "Mo"], "cell": [[9.4533, 0.0, 0.0], [0.0, 9.964653, 0.0], [0.0, 0.0, 18.447028]], "positions": [[1.542958, 3.238728, 14.532514], [3.213785, 1.243805, 15.457638], [3.207782, 4.256328, 16.462931], [1.635723, 2.248501, 17.461546], [0.058754, 0.268437, 18.439701], [3.219674, 3.22933, 0.995886], [1.656018, 1.270491, 1.990324], [1.55198, 4.245878, 2.915702], [3.598668, 2.129366, 4.041647], [1.968527, 0.286641, 13.336305], [2.393651, 3.232751, 12.140593], [0.720543, 1.234529, 11.216005], [3.881364, 4.241923, 10.209319], [2.303035, 2.234997, 9.206868], [0.727241, 0.256594, 8.231629], [3.884619, 3.22667, 7.220659], [2.301994, 1.252, 6.216111], [2.416112, 4.222396, 5.283641], [3.119595, 8.222378, 14.536336], [4.79105, 6.227368, 15.456299], [4.783332, 9.238115, 16.463769], [3.208792, 7.233668, 17.470896], [1.635979, 5.252121, 18.441651], [4.777071, 8.244163, 0.999851], [3.22055, 6.249654, 2.009256], [3.127551, 9.268767, 2.916723], [5.114637, 7.222192, 4.104408], [3.541727, 5.269579, 13.338088], [3.970144, 8.212496, 12.143323], [2.295573, 6.215046, 11.215644], [5.45522, 9.226259, 10.214593], [3.877177, 7.215774, 9.209635], [2.303945, 5.234559, 8.225804], [5.454124, 8.211565, 7.235649], [3.874657, 6.234976, 6.214748], [3.954618, 9.219613, 5.320662], [4.693889, 3.238632, 14.532384], [6.365116, 1.244049, 15.455913], [6.357712, 4.255063, 16.464279], [4.786816, 2.247916, 17.464617], [3.222314, 0.27914, 18.453408], [6.342209, 3.226855, 1.000483], [4.783023, 1.2855, 1.928498], [4.701134, 4.217859, 2.912348], [6.687116, 2.215601, 4.102968], [5.118428, 0.28552, 13.337419], [5.545606, 3.233258, 12.141373], [3.87149, 1.234938, 11.218631], [7.032792, 4.242733, 10.211682], [5.45365, 2.235644, 9.20794], [3.876763, 0.255133, 8.234447], [7.036267, 3.231781, 7.227703], [5.448854, 1.254253, 6.220055], [5.551453, 4.246872, 5.301969], [6.27126, 8.222134, 14.535582], [7.941595, 6.228054, 15.457748], [7.933275, 9.238043, 16.464716], [6.359309, 7.234201, 17.47007], [4.786251, 5.253479, 18.445807], [7.922414, 8.235078, 1.006119], [6.366304, 6.262326, 2.010408], [6.198725, 9.327126, 2.922501], [8.261046, 7.206102, 4.10889], [6.693174, 5.270887, 13.33804], [7.121506, 8.213255, 12.142376], [5.446672, 6.215994, 11.216697], [8.606392, 9.225962, 10.213707], [7.029098, 7.218196, 9.210876], [5.454214, 5.23713, 8.231317], [8.603877, 8.213607, 7.230133], [7.025306, 6.241839, 6.224938], [7.105924, 9.226619, 5.29943], [7.845123, 3.240232, 14.53336], [0.063215, 1.244144, 15.4548], [0.056067, 4.256426, 16.462227], [7.933789, 2.249227, 17.463613], [6.34923, 0.277264, 18.447512], [0.055341, 3.242215, 0.991447], [7.926002, 1.27584, 1.99188], [7.84758, 4.251765, 2.91428], [0.404778, 2.214257, 4.110146], [8.269934, 0.284591, 13.336879], [8.696566, 3.2321, 12.14144], [7.022957, 1.23472, 11.21766], [0.73054, 4.241965, 10.209535], [8.605885, 2.236646, 9.206592], [7.029913, 0.256542, 8.232192], [0.737807, 3.228672, 7.22117], [8.598635, 1.258108, 6.218174], [8.706942, 4.24647, 5.297242], [-0.030848, 8.222363, 14.537959], [1.639816, 6.226356, 15.455363], [1.631884, 9.236523, 16.462772], [0.057264, 7.232502, 17.469696], [7.936545, 5.254205, 18.443778], [1.63093, 8.2281, 1.000503], [0.06635, 6.254078, 2.002997], [-0.046977, 9.246609, 2.922128], [1.963724, 7.209587, 4.109376], [0.391531, 5.268988, 13.337374], [0.819689, 8.212903, 12.144088], [8.598061, 6.215947, 11.21641], [2.303553, 9.225133, 10.214592], [0.727214, 7.217041, 9.208586], [8.606903, 5.23742, 8.229139], [2.300867, 8.208636, 7.234949], [0.727084, 6.236666, 6.22076], [0.810746, 9.226131, 5.309679]]}}, {"cell": "Σ5(310) tilt boundary with one Cr", "site": "in place of one Mo, 0.0 Å from site 4, 14 neighbours at 2.59–3.31 Å and the next at 4.32", "energy_from_the_grain_eV": -0.003, "dft_version": "0.2.0", "k_mesh": [4, 3, 2], "energy_eV": -534893.196079146, "stress_GPa": [[3.9548, -0.0182, -0.0186], [-0.0182, 2.5348, 0.0025], [-0.0186, 0.0025, 0.9535]], "total_site_moment_bohr_magnetons": 0.0, "start_made_by": "relaxation in the learned potential PET-OMat", "start_angstrom": {"symbols": ["Mo", "Mo", "Mo", "Mo", "Mo", "Mo", "Mo", "Mo", "Mo", "Mo", "Mo", "Mo", "Mo", "Mo", "Mo", "Mo", "Mo", "Mo", "Mo", "Mo", "Cr", "Mo", "Mo", "Mo", "Mo", "Mo", "Mo", "Mo", "Mo", "Mo", "Mo", "Mo", "Mo", "Mo", "Mo", "Mo", "Mo", "Mo", "Mo", "Mo", "Mo", "Mo", "Mo", "Mo", "Mo", "Mo", "Mo", "Mo", "Mo", "Mo", "Mo", "Mo", "Mo", "Mo", "Mo", "Mo", "Mo", "Mo", "Mo", "Mo", "Mo", "Mo", "Mo", "Mo", "Mo", "Mo", "Mo", "Mo", "Mo", "Mo", "Mo", "Mo", "Mo", "Mo", "Mo", "Mo", "Mo", "Mo", "Mo", "Mo", "Mo", "Mo", "Mo", "Mo", "Mo", "Mo", "Mo", "Mo", "Mo", "Mo", "Mo", "Mo", "Mo", "Mo", "Mo", "Mo", "Mo", "Mo", "Mo", "Mo", "Mo", "Mo", "Mo", "Mo", "Mo", "Mo", "Mo", "Mo"], "cell": [[9.4533, 0.0, 0.0], [0.0, 9.964653, 0.0], [0.0, 0.0, 18.447028]], "positions": [[1.550338, 3.231026, 14.532876], [3.237994, 1.216656, 15.466741], [3.213581, 4.250784, 16.454907], [1.644096, 2.239167, 17.456036], [0.064877, 0.261683, 18.431627], [3.213302, 3.235176, 0.98349], [1.643363, 1.264773, 1.991253], [1.547822, 4.253213, 2.908828], [3.544491, 2.218768, 4.107373], [1.978269, 0.280342, 13.348005], [2.387153, 3.234858, 12.1401], [0.719258, 1.237245, 11.22685], [3.873602, 4.24738, 10.212619], [2.295196, 2.239609, 9.21244], [0.720355, 0.259976, 8.238583], [3.873951, 3.235494, 7.232183], [2.294943, 1.263385, 6.225797], [2.388944, 4.250922, 5.305255], [3.158747, 8.237579, 14.562597], [4.791887, 6.236302, 15.453304], [4.786376, 9.234059, 16.469212], [3.231254, 7.243842, 17.447738], [1.641646, 5.246791, 18.427011], [4.788856, 8.22656, 0.96751], [3.218104, 6.250111, 1.987392], [3.124375, 9.235748, 2.907493], [5.11963, 7.202361, 4.104145], [3.542058, 5.270371, 13.339647], [3.962937, 8.212194, 12.154322], [2.293114, 6.220064, 11.220551], [5.449708, 9.228764, 10.221113], [3.871238, 7.223957, 9.214491], [2.295709, 5.242981, 8.235379], [5.449673, 8.218945, 7.234172], [3.870847, 6.246676, 6.224996], [3.964466, 9.233422, 5.305516], [4.697835, 3.228397, 14.53471], [6.35388, 1.222439, 15.463425], [6.362654, 4.25113, 16.455334], [4.791329, 2.223648, 17.451711], [3.230364, 0.252557, 18.416774], [6.36353, 3.234653, 0.983681], [4.793114, 1.263823, 1.988152], [4.697756, 4.252823, 2.908816], [6.69528, 2.218389, 4.107098], [5.118394, 0.288602, 13.341817], [5.537625, 3.237129, 12.139974], [3.869846, 1.237799, 11.224939], [7.024818, 4.247968, 10.214073], [5.446788, 2.239434, 9.212253], [3.871678, 0.259965, 8.238239], [7.025204, 3.235567, 7.232629], [5.445871, 1.263395, 6.22581], [5.540123, 4.251123, 5.304578], [6.248873, 8.244421, 14.566681], [7.939678, 6.228723, 15.445462], [7.92745, 9.234817, 16.460738], [6.355601, 7.241556, 17.448568], [4.791759, 5.245859, 18.426413], [7.936844, 8.221339, 0.982788], [6.367957, 6.249978, 1.987614], [6.274345, 9.235777, 2.906397], [8.271227, 7.201429, 4.107759], [6.690639, 5.268644, 13.341467], [7.111239, 8.213305, 12.161788], [5.44273, 6.222015, 11.221791], [8.599034, 9.228872, 10.221972], [7.022206, 7.224354, 9.216586], [5.446889, 5.243168, 8.235492], [8.600372, 8.218885, 7.234778], [7.021517, 6.2468, 6.226239], [7.115473, 9.233385, 5.30473], [7.846529, 3.232576, 14.533466], [0.068052, 1.239512, 15.45142], [0.061596, 4.251662, 16.454103], [7.939553, 2.239861, 17.456581], [6.351492, 0.251472, 18.414422], [0.061644, 3.239047, 0.984498], [7.94384, 1.265128, 1.99255], [7.848366, 4.253519, 2.909356], [0.392998, 2.21862, 4.106706], [8.2682, 0.285947, 13.341943], [8.688978, 3.232634, 12.141531], [7.019422, 1.238106, 11.225222], [0.721811, 4.24727, 10.213618], [8.598091, 2.239089, 9.213123], [7.022822, 0.259808, 8.238686], [0.722691, 3.23543, 7.232491], [8.596848, 1.263125, 6.225873], [8.690964, 4.251196, 5.305438], [-0.025661, 8.221956, 14.535987], [1.647183, 6.22974, 15.443953], [1.65149, 9.234399, 16.460858], [0.06626, 7.225765, 17.454216], [7.942369, 5.24614, 18.428374], [1.640855, 8.221422, 0.982536], [0.066508, 6.249685, 1.990606], [-0.027826, 9.235835, 2.909968], [1.969507, 7.20185, 4.106907], [0.390973, 5.264596, 13.339711], [0.815451, 8.213513, 12.146355], [8.59318, 6.222112, 11.224799], [2.29894, 9.229655, 10.218113], [0.719249, 7.223548, 9.213798], [8.59786, 5.243255, 8.236434], [2.298654, 8.218419, 7.233748], [0.719355, 6.246405, 6.225498], [0.813449, 9.233157, 5.306408]]}, "relaxed_by_dft_angstrom": {"symbols": ["Mo", "Mo", "Mo", "Mo", "Mo", "Mo", "Mo", "Mo", "Mo", "Mo", "Mo", "Mo", "Mo", "Mo", "Mo", "Mo", "Mo", "Mo", "Mo", "Mo", "Cr", "Mo", "Mo", "Mo", "Mo", "Mo", "Mo", "Mo", "Mo", "Mo", "Mo", "Mo", "Mo", "Mo", "Mo", "Mo", "Mo", "Mo", "Mo", "Mo", "Mo", "Mo", "Mo", "Mo", "Mo", "Mo", "Mo", "Mo", "Mo", "Mo", "Mo", "Mo", "Mo", "Mo", "Mo", "Mo", "Mo", "Mo", "Mo", "Mo", "Mo", "Mo", "Mo", "Mo", "Mo", "Mo", "Mo", "Mo", "Mo", "Mo", "Mo", "Mo", "Mo", "Mo", "Mo", "Mo", "Mo", "Mo", "Mo", "Mo", "Mo", "Mo", "Mo", "Mo", "Mo", "Mo", "Mo", "Mo", "Mo", "Mo", "Mo", "Mo", "Mo", "Mo", "Mo", "Mo", "Mo", "Mo", "Mo", "Mo", "Mo", "Mo", "Mo", "Mo", "Mo", "Mo", "Mo", "Mo"], "cell": [[9.4533, 0.0, 0.0], [0.0, 9.964653, 0.0], [0.0, 0.0, 18.447028]], "positions": [[1.544359, 3.230265, 14.529648], [3.241061, 1.215828, 15.470016], [3.209824, 4.250585, 16.451256], [1.640427, 2.239247, 17.455967], [0.061204, 0.261385, 18.432718], [3.210462, 3.234173, 0.983668], [1.643355, 1.26281, 1.990598], [1.545412, 4.250255, 2.911577], [3.543325, 2.217264, 4.107921], [1.981894, 0.284181, 13.345752], [2.390531, 3.237857, 12.141121], [0.71925, 1.237736, 11.226044], [3.876001, 4.248335, 10.213697], [2.298073, 2.240884, 9.212999], [0.722934, 0.261606, 8.238728], [3.876649, 3.237435, 7.232108], [2.293749, 1.264489, 6.227237], [2.392137, 4.251108, 5.303446], [3.160085, 8.241618, 14.563726], [4.795041, 6.238307, 15.453688], [4.78625, 9.229491, 16.467746], [3.228486, 7.242571, 17.448505], [1.637823, 5.24581, 18.427035], [4.785042, 8.223879, 0.969308], [3.218752, 6.24728, 1.987125], [3.122312, 9.232713, 2.909673], [5.117987, 7.201248, 4.104454], [3.538068, 5.272822, 13.337741], [3.970505, 8.212128, 12.155452], [2.292706, 6.21973, 11.219411], [5.453035, 9.229608, 10.220845], [3.873669, 7.224837, 9.215005], [2.298033, 5.244667, 8.23455], [5.452522, 8.220754, 7.233837], [3.869598, 6.248113, 6.226602], [3.966769, 9.233598, 5.30437], [4.692624, 3.229601, 14.530941], [6.354525, 1.22005, 15.467317], [6.359365, 4.249167, 16.451809], [4.788052, 2.223023, 17.451882], [3.226997, 0.251396, 18.41837], [6.361334, 3.233448, 0.984052], [4.793049, 1.261722, 1.987258], [4.695604, 4.249903, 2.910949], [6.693918, 2.214972, 4.107078], [5.121556, 0.289398, 13.341846], [5.540946, 3.240313, 12.140305], [3.869926, 1.237757, 11.225103], [7.026982, 4.248651, 10.213977], [5.449208, 2.241042, 9.212868], [3.873618, 0.261563, 8.238094], [7.027848, 3.237151, 7.232266], [5.444694, 1.264941, 6.227143], [5.543603, 4.25078, 5.302216], [6.249336, 8.248407, 14.567079], [7.942729, 6.230117, 15.445521], [7.924202, 9.233372, 16.459353], [6.351416, 7.241036, 17.446625], [4.788362, 5.243943, 18.42627], [7.9344, 8.219302, 0.983311], [6.3683, 6.247992, 1.986844], [6.272779, 9.234027, 2.908779], [8.269991, 7.200026, 4.10847], [6.686837, 5.272225, 13.34278], [7.117198, 8.214619, 12.163296], [5.443002, 6.221356, 11.219852], [8.602113, 9.229656, 10.223046], [7.025095, 7.225166, 9.217302], [5.449412, 5.244844, 8.234378], [8.603725, 8.220599, 7.235144], [7.02042, 6.248478, 6.227733], [7.117244, 9.233247, 5.302977], [7.840282, 3.232477, 14.529614], [0.069383, 1.239744, 15.453108], [0.058207, 4.250401, 16.450743], [7.937079, 2.239086, 17.455279], [6.347093, 0.249799, 18.414192], [0.058738, 3.23677, 0.985481], [7.944016, 1.263138, 1.990686], [7.845561, 4.249706, 2.911983], [0.391889, 2.217543, 4.10802], [8.27023, 0.288839, 13.340714], [8.691096, 3.234769, 12.14125], [7.019309, 1.23775, 11.224084], [0.724543, 4.248583, 10.214668], [8.600353, 2.240171, 9.213361], [7.024632, 0.261221, 8.238001], [0.725428, 3.237243, 7.232261], [8.595674, 1.264294, 6.227208], [8.693636, 4.251394, 5.303647], [-0.02459, 8.223754, 14.53656], [1.649216, 6.230921, 15.44208], [1.648755, 9.233038, 16.460323], [0.063891, 7.223774, 17.453859], [7.938787, 5.245103, 18.42828], [1.637596, 8.219557, 0.983766], [0.066792, 6.246821, 1.99018], [-0.031111, 9.23355, 2.912622], [1.968587, 7.200209, 4.107275], [0.388069, 5.264958, 13.338948], [0.819083, 8.213855, 12.150048], [8.593365, 6.221761, 11.222882], [2.302096, 9.22993, 10.219927], [0.722069, 7.224831, 9.214345], [8.600168, 5.24452, 8.235313], [2.301443, 8.220451, 7.233685], [0.718546, 6.247843, 6.226825], [0.816123, 9.233101, 5.305098]]}}, {"cell": "clean Σ5(210) tilt boundary", "k_mesh": [4, 5, 2], "energy_eV": -417259.3642981963, "stress_GPa": [[2.1112, -0.0, -0.0], [-0.0, 2.8849, 0.6803], [-0.0, 0.6803, 0.0646]], "total_site_moment_bohr_magnetons": 0.0, "start_made_by": "relaxation in the learned potential PET-OMat", "start_angstrom": {"symbols": ["Mo", "Mo", "Mo", "Mo", "Mo", "Mo", "Mo", "Mo", "Mo", "Mo", "Mo", "Mo", "Mo", "Mo", "Mo", "Mo", "Mo", "Mo", "Mo", "Mo", "Mo", "Mo", "Mo", "Mo", "Mo", "Mo", "Mo", "Mo", "Mo", "Mo", "Mo", "Mo", "Mo", "Mo", "Mo", "Mo", "Mo", "Mo", "Mo", "Mo", "Mo", "Mo", "Mo", "Mo", "Mo", "Mo", "Mo", "Mo", "Mo", "Mo", "Mo", "Mo", "Mo", "Mo", "Mo", "Mo", "Mo", "Mo", "Mo", "Mo", "Mo", "Mo", "Mo", "Mo", "Mo", "Mo", "Mo", "Mo", "Mo", "Mo", "Mo", "Mo", "Mo", "Mo", "Mo", "Mo", "Mo", "Mo", "Mo", "Mo", "Mo", "Mo", "Mo", "Mo"], "cell": [[9.4533, 0.0, 0.0], [0.0, 7.046074, -0.0], [0.0, -3.053299, 20.233088]], "positions": [[2.997783, 3.640136, 15.778866], [1.420515, 1.489416, 16.31053], [2.972782, -0.55738, 17.06934], [1.408091, 4.330616, 17.81642], [2.986838, 2.212335, 18.487894], [1.411616, 0.116367, 19.184777], [2.984653, -1.9943, 19.892651], [1.409103, 5.977842, 0.371061], [2.987166, 3.867176, 1.078935], [1.411288, 1.771207, 1.775817], [2.983641, -0.347074, 2.447291], [1.397232, 4.540922, 3.194372], [2.996065, 2.494126, 3.953182], [1.422233, 0.343406, 4.484846], [1.345103, -1.209489, 15.034734], [1.476311, 3.193314, 13.77445], [9.368434, 0.974636, 13.608447], [1.586668, -1.137845, 12.573951], [9.403434, 3.758377, 11.776877], [1.529087, 1.619054, 11.233586], [9.423526, -0.430827, 10.546249], [1.545776, 4.414369, 9.717463], [9.406837, 2.364488, 9.030125], [1.525684, 0.225165, 8.486834], [0.011118, 5.121387, 7.689761], [1.490684, 3.008906, 6.655264], [9.354061, 0.790228, 6.489261], [2.920653, 5.193031, 5.228978], [6.148883, 3.640136, 15.778866], [4.571615, 1.489416, 16.31053], [6.123882, -0.55738, 17.06934], [4.559191, 4.330616, 17.81642], [6.137938, 2.212335, 18.487894], [4.562716, 0.116367, 19.184777], [6.135753, -1.9943, 19.892651], [4.560203, 5.977842, 0.371061], [6.138266, 3.867176, 1.078935], [4.562388, 1.771207, 1.775817], [6.134741, -0.347074, 2.447291], [4.548332, 4.540922, 3.194372], [6.147165, 2.494126, 3.953182], [4.573333, 0.343406, 4.484846], [4.496203, -1.209489, 15.034734], [4.627411, 3.193314, 13.77445], [3.066234, 0.974636, 13.608447], [4.737768, -1.137845, 12.573951], [3.101234, 3.758377, 11.776877], [4.680187, 1.619054, 11.233586], [3.121326, -0.430827, 10.546249], [4.696876, 4.414369, 9.717463], [3.104637, 2.364488, 9.030125], [4.676784, 0.225165, 8.486834], [3.162218, 5.121387, 7.689761], [4.641784, 3.008906, 6.655264], [3.051861, 0.790228, 6.489261], [6.071753, 5.193031, 5.228978], [9.299983, 3.640136, 15.778866], [7.722715, 1.489416, 16.31053], [9.274982, -0.55738, 17.06934], [7.710291, 4.330616, 17.81642], [9.289038, 2.212335, 18.487894], [7.713816, 0.116367, 19.184777], [9.286853, -1.9943, 19.892651], [7.711303, 5.977842, 0.371061], [9.289366, 3.867176, 1.078935], [7.713488, 1.771207, 1.775817], [9.285841, -0.347074, 2.447291], [7.699432, 4.540922, 3.194372], [9.298265, 2.494126, 3.953182], [7.724433, 0.343406, 4.484846], [7.647303, -1.209489, 15.034734], [7.778511, 3.193314, 13.77445], [6.217334, 0.974636, 13.608447], [7.888868, -1.137845, 12.573951], [6.252334, 3.758377, 11.776877], [7.831287, 1.619054, 11.233586], [6.272426, -0.430827, 10.546249], [7.847976, 4.414369, 9.717463], [6.255737, 2.364488, 9.030125], [7.827884, 0.225165, 8.486834], [6.313318, 5.121387, 7.689761], [7.792884, 3.008906, 6.655264], [6.202961, 0.790228, 6.489261], [9.222853, 5.193031, 5.228978]]}, "relaxed_by_dft_angstrom": {"symbols": ["Mo", "Mo", "Mo", "Mo", "Mo", "Mo", "Mo", "Mo", "Mo", "Mo", "Mo", "Mo", "Mo", "Mo", "Mo", "Mo", "Mo", "Mo", "Mo", "Mo", "Mo", "Mo", "Mo", "Mo", "Mo", "Mo", "Mo", "Mo", "Mo", "Mo", "Mo", "Mo", "Mo", "Mo", "Mo", "Mo", "Mo", "Mo", "Mo", "Mo", "Mo", "Mo", "Mo", "Mo", "Mo", "Mo", "Mo", "Mo", "Mo", "Mo", "Mo", "Mo", "Mo", "Mo", "Mo", "Mo", "Mo", "Mo", "Mo", "Mo", "Mo", "Mo", "Mo", "Mo", "Mo", "Mo", "Mo", "Mo", "Mo", "Mo", "Mo", "Mo", "Mo", "Mo", "Mo", "Mo", "Mo", "Mo", "Mo", "Mo", "Mo", "Mo", "Mo", "Mo"], "cell": [[9.4533, 0.0, 0.0], [0.0, 7.046074, 0.0], [0.0, -3.053299, 20.233088]], "positions": [[2.954539, 3.603822, 15.80185], [1.395892, 1.450351, 16.31299], [2.915157, -0.58458, 17.067866], [1.364966, 4.325785, 17.814678], [2.950247, 2.198098, 18.488725], [1.375812, 0.106427, 19.184645], [2.944017, -1.994581, 19.902513], [1.368467, 5.978123, 0.361198], [2.951362, 3.877115, 1.079066], [1.374697, 1.785444, 1.774987], [2.940516, -0.342243, 2.449033], [1.339607, 4.568123, 3.195846], [2.971442, 2.533191, 3.950722], [1.378989, 0.37972, 4.461862], [1.226199, -1.214053, 15.004457], [1.498674, 3.257589, 13.785637], [9.393061, 1.011698, 13.588055], [1.709827, -1.13447, 12.574357], [9.481789, 3.753177, 11.771745], [1.596245, 1.622353, 11.228971], [9.508416, -0.436899, 10.548384], [1.630666, 4.420441, 9.715327], [9.473995, 2.361189, 9.034741], [1.604039, 0.230365, 8.491966], [0.134277, 5.118012, 7.689355], [1.515311, 2.971844, 6.675657], [9.376424, 0.725953, 6.478075], [2.801749, 5.197595, 5.259254], [6.105639, 3.603822, 15.80185], [4.546992, 1.450351, 16.31299], [6.066257, -0.58458, 17.067866], [4.516066, 4.325785, 17.814678], [6.101347, 2.198098, 18.488725], [4.526912, 0.106427, 19.184645], [6.095117, -1.994581, 19.902513], [4.519567, 5.978123, 0.361198], [6.102462, 3.877115, 1.079066], [4.525797, 1.785444, 1.774987], [6.091616, -0.342243, 2.449033], [4.490707, 4.568123, 3.195846], [6.122542, 2.533191, 3.950722], [4.530089, 0.37972, 4.461862], [4.377299, -1.214053, 15.004457], [4.649774, 3.257589, 13.785637], [3.090861, 1.011698, 13.588055], [4.860927, -1.13447, 12.574357], [3.179589, 3.753177, 11.771745], [4.747345, 1.622353, 11.228971], [3.206216, -0.436899, 10.548384], [4.781766, 4.420441, 9.715327], [3.171795, 2.361189, 9.034741], [4.755139, 0.230365, 8.491966], [3.285377, 5.118012, 7.689355], [4.666411, 2.971844, 6.675657], [3.074224, 0.725953, 6.478075], [5.952849, 5.197595, 5.259254], [9.256739, 3.603822, 15.80185], [7.698092, 1.450351, 16.31299], [9.217357, -0.58458, 17.067866], [7.667166, 4.325785, 17.814678], [9.252447, 2.198098, 18.488725], [7.678012, 0.106427, 19.184645], [9.246217, -1.994581, 19.902513], [7.670667, 5.978123, 0.361198], [9.253562, 3.877115, 1.079066], [7.676897, 1.785444, 1.774987], [9.242716, -0.342243, 2.449033], [7.641807, 4.568123, 3.195846], [9.273642, 2.533191, 3.950722], [7.681189, 0.37972, 4.461862], [7.528399, -1.214053, 15.004457], [7.800874, 3.257589, 13.785637], [6.241961, 1.011698, 13.588055], [8.012027, -1.13447, 12.574357], [6.330689, 3.753177, 11.771745], [7.898445, 1.622353, 11.228971], [6.357316, -0.436899, 10.548384], [7.932866, 4.420441, 9.715327], [6.322895, 2.361189, 9.034741], [7.906239, 0.230365, 8.491966], [6.436477, 5.118012, 7.689355], [7.817511, 2.971844, 6.675657], [6.225324, 0.725953, 6.478075], [9.103949, 5.197595, 5.259254]]}}, {"cell": "Σ5(210) tilt boundary with one Cr", "site": "in place of one Mo, 0.2 Å from site 1, 12 neighbours at 2.46–3.17 Å and the next at 4.11, +1.9 µB", "energy_from_the_grain_eV": -0.579, "dft_version": "0.2.0", "k_mesh": [4, 5, 2], "energy_eV": -415674.42344617547, "stress_GPa": [[2.6279, 0.1147, -0.2072], [0.1147, 3.1677, 0.1867], [-0.2072, 0.1867, 1.0864]], "total_site_moment_bohr_magnetons": 1.72, "start_made_by": "relaxation in the learned potential PET-OMat", "start_angstrom": {"symbols": ["Mo", "Mo", "Mo", "Mo", "Mo", "Mo", "Mo", "Mo", "Mo", "Mo", "Mo", "Mo", "Mo", "Mo", "Mo", "Mo", "Mo", "Mo", "Mo", "Mo", "Mo", "Mo", "Mo", "Mo", "Mo", "Mo", "Cr", "Mo", "Mo", "Mo", "Mo", "Mo", "Mo", "Mo", "Mo", "Mo", "Mo", "Mo", "Mo", "Mo", "Mo", "Mo", "Mo", "Mo", "Mo", "Mo", "Mo", "Mo", "Mo", "Mo", "Mo", "Mo", "Mo", "Mo", "Mo", "Mo", "Mo", "Mo", "Mo", "Mo", "Mo", "Mo", "Mo", "Mo", "Mo", "Mo", "Mo", "Mo", "Mo", "Mo", "Mo", "Mo", "Mo", "Mo", "Mo", "Mo", "Mo", "Mo", "Mo", "Mo", "Mo", "Mo", "Mo", "Mo"], "cell": [[9.4533, 0.0, 0.0], [0.0, 7.046074, 0.0], [0.0, -3.053299, 20.233088]], "positions": [[2.948327, 3.58613, 15.815704], [1.388945, 1.43136, 16.321935], [2.898509, -0.608652, 17.085866], [1.351643, 4.305581, 17.831785], [2.936539, 2.175339, 18.504887], [1.361796, 0.083706, 19.207165], [2.927738, -2.018846, 19.925562], [1.351146, 5.955028, 0.389265], [2.933099, 3.855271, 1.101726], [1.355926, 1.756835, 1.813429], [2.913554, -0.363863, 2.481168], [1.313747, 4.547391, 3.23841], [2.94638, 2.507631, 3.968382], [1.334449, 0.359269, 4.553863], [1.194922, -1.211407, 15.000101], [1.512217, 3.275986, 13.784532], [9.413976, 1.029464, 13.557207], [1.748054, -1.109052, 12.570528], [9.510306, 3.777966, 11.760661], [1.624062, 1.648307, 11.207449], [9.542803, -0.403101, 10.520961], [1.665332, 4.450618, 9.702374], [9.502033, 2.39086, 8.990739], [1.612038, 0.277315, 8.443435], [0.200006, 5.175442, 7.687781], [1.493735, 2.941453, 6.585164], [9.382353, 0.835714, 6.481625], [2.770613, 5.19187, 5.283402], [6.101272, 3.586388, 15.815391], [4.5405, 1.431563, 16.319115], [6.051005, -0.608579, 17.083561], [4.503264, 4.30566, 17.829664], [6.089297, 2.175004, 18.503309], [4.513535, 0.085796, 19.201532], [6.080182, -2.018656, 19.922939], [4.502252, 5.954735, 0.383948], [6.086417, 3.855266, 1.098932], [4.507838, 1.759958, 1.79283], [6.078236, -0.36405, 2.474152], [4.467779, 4.542599, 3.216952], [6.113472, 2.508679, 3.961736], [4.515833, 0.354546, 4.476136], [4.343923, -1.210344, 14.99919], [4.665967, 3.278647, 13.787187], [3.110509, 1.03184, 13.574328], [4.90687, -1.110258, 12.5712], [3.20841, 3.778489, 11.769603], [4.779376, 1.645524, 11.224847], [3.236789, -0.410013, 10.540863], [4.822061, 4.444815, 9.714098], [3.195233, 2.389374, 9.027957], [4.784292, 0.254774, 8.498049], [3.336044, 5.150341, 7.702485], [4.672235, 3.011306, 6.696881], [3.094199, 0.760599, 6.484424], [5.913049, 5.191639, 5.274015], [9.251292, 3.586123, 15.816173], [7.691901, 1.431023, 16.321609], [9.200977, -0.60894, 17.085373], [7.655237, 4.305924, 17.830726], [9.239811, 2.174629, 18.506438], [7.665408, 0.08394, 19.205273], [9.231167, -2.019764, 19.926902], [7.655872, 5.954995, 0.386468], [9.237201, 3.855801, 1.107824], [7.660794, 1.758126, 1.806825], [9.224595, -0.356684, 2.493131], [7.622709, 4.54634, 3.233424], [9.259939, 2.505579, 3.993037], [7.690065, 0.366276, 4.532314], [7.496262, -1.212657, 14.995758], [7.818861, 3.273553, 13.782646], [6.265134, 1.030319, 13.56799], [8.055296, -1.109134, 12.56345], [6.362592, 3.776831, 11.766424], [7.932465, 1.647845, 11.197875], [6.401316, -0.41074, 10.530784], [7.975242, 4.451634, 9.692772], [6.361492, 2.388052, 9.021581], [7.963859, 0.26999, 8.417772], [6.491084, 5.150464, 7.686154], [7.844445, 2.937679, 6.553329], [6.215135, 0.761648, 6.482345], [9.056942, 5.216343, 5.29296]]}, "relaxed_by_dft_angstrom": {"symbols": ["Mo", "Mo", "Mo", "Mo", "Mo", "Mo", "Mo", "Mo", "Mo", "Mo", "Mo", "Mo", "Mo", "Mo", "Mo", "Mo", "Mo", "Mo", "Mo", "Mo", "Mo", "Mo", "Mo", "Mo", "Mo", "Mo", "Cr", "Mo", "Mo", "Mo", "Mo", "Mo", "Mo", "Mo", "Mo", "Mo", "Mo", "Mo", "Mo", "Mo", "Mo", "Mo", "Mo", "Mo", "Mo", "Mo", "Mo", "Mo", "Mo", "Mo", "Mo", "Mo", "Mo", "Mo", "Mo", "Mo", "Mo", "Mo", "Mo", "Mo", "Mo", "Mo", "Mo", "Mo", "Mo", "Mo", "Mo", "Mo", "Mo", "Mo", "Mo", "Mo", "Mo", "Mo", "Mo", "Mo", "Mo", "Mo", "Mo", "Mo", "Mo", "Mo", "Mo", "Mo"], "cell": [[9.4533, 0.0, 0.0], [0.0, 7.046074, 0.0], [0.0, -3.053299, 20.233088]], "positions": [[2.957523, 3.536034, 15.838173], [1.396201, 1.380138, 16.311499], [2.887868, -0.660859, 17.096904], [1.348572, 4.254509, 17.84468], [2.930816, 2.117661, 18.51138], [1.354503, 0.027419, 19.207888], [2.916562, -2.080066, 19.929342], [1.343179, 5.892409, 0.396493], [2.918866, 3.792241, 1.101779], [1.342278, 1.683821, 1.811477], [2.905392, -0.425492, 2.489561], [1.31922, 4.470179, 3.240192], [2.925406, 2.427222, 3.945939], [1.334055, 0.263469, 4.57332], [1.182444, -1.245489, 14.992517], [1.544423, 3.302688, 13.798102], [9.422305, 1.07816, 13.529721], [1.728045, -1.033645, 12.566379], [9.522779, 3.867089, 11.777568], [1.641504, 1.736545, 11.21385], [9.548238, -0.316894, 10.527988], [1.685166, 4.532963, 9.715138], [9.510113, 2.486041, 8.984217], [1.630437, 0.370017, 8.471362], [0.211951, 5.276232, 7.704031], [1.490224, 3.03801, 6.368784], [9.371179, 0.9053, 6.493183], [2.799924, 5.151981, 5.272685], [6.1111, 3.537152, 15.838871], [4.547979, 1.380531, 16.310483], [6.041157, -0.661451, 17.095056], [4.500017, 4.254697, 17.842338], [6.082411, 2.117337, 18.50983], [4.506953, 0.029816, 19.200942], [6.067856, -2.08052, 19.9291], [4.49517, 5.891013, 0.390758], [6.072494, 3.792869, 1.102667], [4.49567, 1.691597, 1.796928], [6.067528, -0.425767, 2.488048], [4.473005, 4.47321, 3.226215], [6.089634, 2.427012, 3.948373], [4.499555, 0.277959, 4.508472], [4.335698, -1.248553, 14.994328], [4.700525, 3.302586, 13.798838], [3.118188, 1.070912, 13.550679], [4.8907, -1.034948, 12.576677], [3.222296, 3.869313, 11.788823], [4.797641, 1.731899, 11.225186], [3.245759, -0.324249, 10.5443], [4.840587, 4.526762, 9.723494], [3.204814, 2.487345, 9.031387], [4.789318, 0.338605, 8.508082], [3.351086, 5.248709, 7.71363], [4.668319, 3.108082, 6.744213], [3.068518, 0.861439, 6.490902], [5.934962, 5.160405, 5.271735], [9.260899, 3.536789, 15.840174], [7.699935, 1.380797, 16.312953], [9.191764, -0.660447, 17.095018], [7.652515, 4.255259, 17.845236], [9.23257, 2.115899, 18.515901], [7.657872, 0.02816, 19.208162], [9.219439, -2.082153, 19.928733], [7.648319, 5.891803, 0.397036], [9.221146, 3.788938, 1.115237], [7.646937, 1.688007, 1.807386], [9.215404, -0.421471, 2.502153], [7.627037, 4.472537, 3.241723], [9.239616, 2.41553, 3.985736], [7.667576, 0.270795, 4.545084], [7.487795, -1.24534, 14.989372], [7.850257, 3.305191, 13.796999], [6.276027, 1.071619, 13.538288], [8.034466, -1.037087, 12.557871], [6.376771, 3.867365, 11.783938], [7.947567, 1.738261, 11.203161], [6.40557, -0.326362, 10.528108], [7.990909, 4.534933, 9.699525], [6.368089, 2.481471, 9.020661], [7.961747, 0.364141, 8.440509], [6.516318, 5.24407, 7.68386], [7.791796, 3.03969, 6.325706], [6.20199, 0.843351, 6.495249], [9.102734, 5.181261, 5.289501]]}}, {"cell": "Σ5(210) tilt boundary with one Cr", "site": "in place of one Mo, 0.1 Å from site 5, 7 neighbours at 2.40–2.69 Å and the next at 2.95", "energy_from_the_grain_eV": -0.354, "dft_version": "0.2.0", "k_mesh": [4, 5, 2], "energy_eV": -415674.19872008235, "stress_GPa": [[2.9991, 0.139, 0.1554], [0.139, 3.5525, 0.8826], [0.1554, 0.8826, 1.0797]], "total_site_moment_bohr_magnetons": 0.0, "start_made_by": "relaxation in the learned potential PET-OMat", "start_angstrom": {"symbols": ["Mo", "Mo", "Mo", "Mo", "Mo", "Mo", "Mo", "Mo", "Mo", "Mo", "Mo", "Mo", "Mo", "Mo", "Mo", "Mo", "Mo", "Mo", "Mo", "Mo", "Mo", "Mo", "Mo", "Mo", "Mo", "Mo", "Mo", "Mo", "Cr", "Mo", "Mo", "Mo", "Mo", "Mo", "Mo", "Mo", "Mo", "Mo", "Mo", "Mo", "Mo", "Mo", "Mo", "Mo", "Mo", "Mo", "Mo", "Mo", "Mo", "Mo", "Mo", "Mo", "Mo", "Mo", "Mo", "Mo", "Mo", "Mo", "Mo", "Mo", "Mo", "Mo", "Mo", "Mo", "Mo", "Mo", "Mo", "Mo", "Mo", "Mo", "Mo", "Mo", "Mo", "Mo", "Mo", "Mo", "Mo", "Mo", "Mo", "Mo", "Mo", "Mo", "Mo", "Mo"], "cell": [[9.4533, 0.0, 0.0], [0.0, 7.046074, 0.0], [0.0, -3.053299, 20.233088]], "positions": [[2.953658, 3.597796, 15.812007], [1.377457, 1.443667, 16.310288], [2.884837, -0.594611, 17.063796], [1.342247, 4.319898, 17.805306], [2.932082, 2.18544, 18.482059], [1.355194, 0.095268, 19.175124], [2.924549, -2.006727, 19.896264], [1.3501, 5.967991, 0.354986], [2.933479, 3.867371, 1.075337], [1.358324, 1.775059, 1.768604], [2.925443, -0.35109, 2.448753], [1.32301, 4.560909, 3.196405], [2.96329, 2.528209, 3.949326], [1.372399, 0.375015, 4.464964], [1.180856, -1.215184, 14.989496], [1.508936, 3.262482, 13.803715], [9.398055, 1.025096, 13.669361], [1.776821, -1.122158, 12.577799], [9.51071, 3.759951, 11.797378], [1.633146, 1.638129, 11.252418], [9.552402, -0.423142, 10.56587], [1.674169, 4.433203, 9.735303], [9.510608, 2.375435, 9.050421], [1.637071, 0.246188, 8.506741], [0.186447, 5.132566, 7.697838], [1.533632, 2.981626, 6.691573], [9.389444, 0.736239, 6.484461], [2.773117, 5.195377, 5.267447], [6.086912, 3.557701, 15.859609], [4.552051, 1.454294, 16.295637], [6.03502, -0.616954, 17.070964], [4.508176, 4.305262, 17.795441], [6.080969, 2.183171, 18.471012], [4.5073, 0.09275, 19.174989], [6.075301, -2.011945, 19.896043], [4.501912, 5.966865, 0.354067], [6.085617, 3.866332, 1.07336], [4.509559, 1.774879, 1.770479], [6.076428, -0.351869, 2.449062], [4.474184, 4.560598, 3.197559], [6.114527, 2.527633, 3.94846], [4.523356, 0.374326, 4.465736], [4.358797, -1.219668, 15.006079], [4.742605, 3.340863, 13.856182], [3.109376, 1.049286, 13.625299], [4.911156, -1.109776, 12.585148], [3.22953, 3.761514, 11.80908], [4.781341, 1.646874, 11.26146], [3.248071, -0.421446, 10.558639], [4.821471, 4.437776, 9.731573], [3.207639, 2.377329, 9.053023], [4.788153, 0.249933, 8.507957], [3.335494, 5.13269, 7.69712], [4.683747, 2.981503, 6.683223], [3.086593, 0.736835, 6.485103], [5.925795, 5.195536, 5.267003], [9.22565, 3.600321, 15.810673], [7.653676, 1.450171, 16.29636], [9.175394, -0.595369, 17.040801], [7.632175, 4.306352, 17.79357], [9.228884, 2.183559, 18.478605], [7.659733, 0.092069, 19.173069], [9.22422, -2.005846, 19.890975], [7.651897, 5.96699, 0.352714], [9.236268, 3.86713, 1.073244], [7.661026, 1.774653, 1.769625], [9.227211, -0.350641, 2.447315], [7.625663, 4.560659, 3.1967], [9.26552, 2.528201, 3.948625], [7.674666, 0.374487, 4.465163], [7.394311, -1.264919, 14.986049], [7.770796, 3.26928, 13.832487], [6.257184, 1.010107, 13.560818], [8.074245, -1.122252, 12.588947], [6.369163, 3.772278, 11.788914], [7.936912, 1.638966, 11.248502], [6.402645, -0.421283, 10.559975], [7.976791, 4.436678, 9.727689], [6.358385, 2.377883, 9.048774], [7.93958, 0.247323, 8.504297], [6.486856, 5.132776, 7.695642], [7.835632, 2.981052, 6.683837], [6.237806, 0.736266, 6.484573], [9.076488, 5.195337, 5.267527]]}, "relaxed_by_dft_angstrom": {"symbols": ["Mo", "Mo", "Mo", "Mo", "Mo", "Mo", "Mo", "Mo", "Mo", "Mo", "Mo", "Mo", "Mo", "Mo", "Mo", "Mo", "Mo", "Mo", "Mo", "Mo", "Mo", "Mo", "Mo", "Mo", "Mo", "Mo", "Mo", "Mo", "Cr", "Mo", "Mo", "Mo", "Mo", "Mo", "Mo", "Mo", "Mo", "Mo", "Mo", "Mo", "Mo", "Mo", "Mo", "Mo", "Mo", "Mo", "Mo", "Mo", "Mo", "Mo", "Mo", "Mo", "Mo", "Mo", "Mo", "Mo", "Mo", "Mo", "Mo", "Mo", "Mo", "Mo", "Mo", "Mo", "Mo", "Mo", "Mo", "Mo", "Mo", "Mo", "Mo", "Mo", "Mo", "Mo", "Mo", "Mo", "Mo", "Mo", "Mo", "Mo", "Mo", "Mo", "Mo", "Mo"], "cell": [[9.4533, 0.0, 0.0], [0.0, 7.046074, 0.0], [0.0, -3.053299, 20.233088]], "positions": [[2.960425, 3.588361, 15.818716], [1.37416, 1.43071, 16.307174], [2.881903, -0.599427, 17.063352], [1.339734, 4.310341, 17.811142], [2.92586, 2.178504, 18.486787], [1.346942, 0.087341, 19.173322], [2.914777, -2.013957, 19.896514], [1.342125, 5.960033, 0.357647], [2.92521, 3.859429, 1.076755], [1.350167, 1.767946, 1.766965], [2.918213, -0.357183, 2.450081], [1.320391, 4.550894, 3.198085], [2.954385, 2.520336, 3.948997], [1.370684, 0.363377, 4.467786], [1.197506, -1.237604, 14.996697], [1.528498, 3.252033, 13.803106], [9.397945, 1.015621, 13.618008], [1.753342, -1.104284, 12.582739], [9.5218, 3.783158, 11.79969], [1.647246, 1.657528, 11.250509], [9.552408, -0.405404, 10.564873], [1.681368, 4.449061, 9.737488], [9.520638, 2.395288, 9.050036], [1.645002, 0.259148, 8.507451], [0.18318, 5.151637, 7.698592], [1.539357, 2.999877, 6.688768], [9.393386, 0.766074, 6.487606], [2.787343, 5.198465, 5.26641], [6.095254, 3.548578, 15.869653], [4.548043, 1.455101, 16.293221], [6.029557, -0.621356, 17.053292], [4.507834, 4.297068, 17.794229], [6.07537, 2.173668, 18.474637], [4.500691, 0.08691, 19.171656], [6.066014, -2.016281, 19.893158], [4.494093, 5.960354, 0.356302], [6.077354, 3.859214, 1.075446], [4.501554, 1.767687, 1.76876], [6.069091, -0.356711, 2.450343], [4.471673, 4.550633, 3.197239], [6.104402, 2.518793, 3.947349], [4.521011, 0.361724, 4.468126], [4.354578, -1.249218, 14.99594], [4.781099, 3.317432, 13.87302], [3.100965, 1.046735, 13.618186], [4.88983, -1.100269, 12.5757], [3.23776, 3.790021, 11.819925], [4.794951, 1.668637, 11.269243], [3.247717, -0.400247, 10.559466], [4.827411, 4.44996, 9.734035], [3.217049, 2.397885, 9.05566], [4.795938, 0.264048, 8.510667], [3.331832, 5.150036, 7.696604], [4.68883, 2.996712, 6.680808], [3.089657, 0.762624, 6.489762], [5.934562, 5.197313, 5.267109], [9.234676, 3.579892, 15.819282], [7.64599, 1.438966, 16.295756], [9.169144, -0.604402, 17.039242], [7.624433, 4.296436, 17.794555], [9.222648, 2.172859, 18.481402], [7.650576, 0.083858, 19.171844], [9.214464, -2.014471, 19.890489], [7.644616, 5.958307, 0.356024], [9.226642, 3.859486, 1.074111], [7.652887, 1.767217, 1.767949], [9.219565, -0.356437, 2.448888], [7.623043, 4.549803, 3.199219], [9.256001, 2.521357, 3.948002], [7.672115, 0.362654, 4.466867], [7.410919, -1.332232, 14.974559], [7.814469, 3.223523, 13.824902], [6.251534, 1.013173, 13.58893], [8.041156, -1.109711, 12.57964], [6.381477, 3.793694, 11.80061], [7.947391, 1.654455, 11.239227], [6.402438, -0.404191, 10.556013], [7.981511, 4.450211, 9.725876], [6.366756, 2.396779, 9.051233], [7.947661, 0.259011, 8.50207], [6.482639, 5.148967, 7.695563], [7.838734, 2.998786, 6.673556], [6.240698, 0.760379, 6.488109], [9.089047, 5.201799, 5.269067]]}}, {"cell": "Σ5(210) tilt boundary with one Cr", "site": "in place of one Mo, 0.1 Å from site 4, 12 neighbours at 2.46–3.18 Å and the next at 3.69, +2.1 µB", "energy_from_the_grain_eV": -0.243, "dft_version": "0.2.0", "k_mesh": [4, 5, 2], "energy_eV": -415674.0973811975, "stress_GPa": [[2.5651, 0.036, 0.0772], [0.036, 3.2027, 0.3611], [0.0772, 0.3611, 0.5988]], "total_site_moment_bohr_magnetons": 1.62, "start_made_by": "relaxation in the learned potential PET-OMat", "start_angstrom": {"symbols": ["Mo", "Mo", "Mo", "Mo", "Mo", "Mo", "Mo", "Mo", "Mo", "Mo", "Mo", "Mo", "Mo", "Mo", "Mo", "Mo", "Mo", "Mo", "Mo", "Mo", "Mo", "Mo", "Mo", "Mo", "Cr", "Mo", "Mo", "Mo", "Mo", "Mo", "Mo", "Mo", "Mo", "Mo", "Mo", "Mo", "Mo", "Mo", "Mo", "Mo", "Mo", "Mo", "Mo", "Mo", "Mo", "Mo", "Mo", "Mo", "Mo", "Mo", "Mo", "Mo", "Mo", "Mo", "Mo", "Mo", "Mo", "Mo", "Mo", "Mo", "Mo", "Mo", "Mo", "Mo", "Mo", "Mo", "Mo", "Mo", "Mo", "Mo", "Mo", "Mo", "Mo", "Mo", "Mo", "Mo", "Mo", "Mo", "Mo", "Mo", "Mo", "Mo", "Mo", "Mo"], "cell": [[9.4533, 0.0, 0.0], [0.0, 7.046074, 0.0], [0.0, -3.053299, 20.233088]], "positions": [[2.988729, 3.584738, 15.81098], [1.431238, 1.433083, 16.31751], [2.973516, -0.607015, 17.083751], [1.412415, 4.302776, 17.828631], [2.994489, 2.175943, 18.500273], [1.418678, 0.085196, 19.199643], [2.989879, -2.016079, 19.917664], [1.413388, 5.952099, 0.382819], [2.991365, 3.856687, 1.09221], [1.418622, 1.762474, 1.794066], [2.985487, -0.360911, 2.460487], [1.387621, 4.54587, 3.240696], [3.004238, 2.513355, 3.953963], [1.409006, 0.352412, 4.491578], [1.335636, -1.218277, 15.014866], [1.482394, 3.280411, 13.783505], [9.362058, 1.030317, 13.564206], [1.586258, -1.108664, 12.572614], [9.417221, 3.776657, 11.766341], [1.526662, 1.64936, 11.21404], [9.424647, -0.409211, 10.545297], [1.527923, 4.448183, 9.696164], [9.403485, 2.406689, 9.001152], [1.523909, 0.233756, 8.478766], [0.015866, 5.177727, 7.815689], [1.461879, 3.02679, 6.718667], [9.35286, 0.729939, 6.492611], [2.93997, 5.20182, 5.233707], [6.141093, 3.585403, 15.811081], [4.582549, 1.433318, 16.314457], [6.125538, -0.606644, 17.082244], [4.56487, 4.303588, 17.824714], [6.148005, 2.174979, 18.500387], [4.572374, 0.084945, 19.192467], [6.142355, -2.018483, 19.914462], [4.566496, 5.95499, 0.372099], [6.151403, 3.855439, 1.095244], [4.569449, 1.760924, 1.782664], [6.142127, -0.362974, 2.464001], [4.549705, 4.548495, 3.191899], [6.162584, 2.50845, 3.948056], [4.566997, 0.372595, 4.48166], [4.487633, -1.219108, 15.012471], [4.632767, 3.281348, 13.782756], [3.05971, 1.027902, 13.567397], [4.73606, -1.109644, 12.569771], [3.114124, 3.77682, 11.7674], [4.67707, 1.646146, 11.219734], [3.119209, -0.416782, 10.534939], [4.697338, 4.443128, 9.70426], [3.104123, 2.382241, 9.034369], [4.689011, 0.241439, 8.481489], [3.115713, 5.136636, 7.676084], [4.637226, 3.014317, 6.724473], [3.057156, 0.758715, 6.486481], [6.022574, 5.210041, 5.256348], [9.29153, 3.584046, 15.81128], [7.73445, 1.433574, 16.318041], [9.275961, -0.608934, 17.087281], [7.716125, 4.30334, 17.82864], [9.297293, 2.174042, 18.502409], [7.724606, 0.083817, 19.201539], [9.293642, -2.022393, 19.924476], [7.719453, 5.951936, 0.382663], [9.297047, 3.85437, 1.106899], [7.723879, 1.759134, 1.793898], [9.290704, -0.374234, 2.492294], [7.710641, 4.543584, 3.250691], [9.310526, 2.517657, 3.974214], [7.717675, 0.336373, 4.490897], [7.642313, -1.216784, 15.013785], [7.783379, 3.281952, 13.784262], [6.210702, 1.028908, 13.565827], [7.885436, -1.111493, 12.569758], [6.264705, 3.776344, 11.766689], [7.829791, 1.650645, 11.216195], [6.273802, -0.410428, 10.543302], [7.864293, 4.450025, 9.698274], [6.256323, 2.388656, 9.024296], [7.854969, 0.244279, 8.488981], [6.360315, 5.154906, 7.70357], [7.796356, 3.06318, 6.296531], [6.217246, 0.783033, 6.485992], [9.22335, 5.180516, 5.469819]]}, "relaxed_by_dft_angstrom": {"symbols": ["Mo", "Mo", "Mo", "Mo", "Mo", "Mo", "Mo", "Mo", "Mo", "Mo", "Mo", "Mo", "Mo", "Mo", "Mo", "Mo", "Mo", "Mo", "Mo", "Mo", "Mo", "Mo", "Mo", "Mo", "Cr", "Mo", "Mo", "Mo", "Mo", "Mo", "Mo", "Mo", "Mo", "Mo", "Mo", "Mo", "Mo", "Mo", "Mo", "Mo", "Mo", "Mo", "Mo", "Mo", "Mo", "Mo", "Mo", "Mo", "Mo", "Mo", "Mo", "Mo", "Mo", "Mo", "Mo", "Mo", "Mo", "Mo", "Mo", "Mo", "Mo", "Mo", "Mo", "Mo", "Mo", "Mo", "Mo", "Mo", "Mo", "Mo", "Mo", "Mo", "Mo", "Mo", "Mo", "Mo", "Mo", "Mo", "Mo", "Mo", "Mo", "Mo", "Mo", "Mo"], "cell": [[9.4533, 0.0, 0.0], [0.0, 7.046074, 0.0], [0.0, -3.053299, 20.233088]], "positions": [[2.955463, 3.574544, 15.820909], [1.395874, 1.418109, 16.315785], [2.903351, -0.62035, 17.085802], [1.357841, 4.291639, 17.832903], [2.942734, 2.160687, 18.502008], [1.369044, 0.069805, 19.196405], [2.93508, -2.034277, 19.917353], [1.361044, 5.934626, 0.38243], [2.940719, 3.837567, 1.094607], [1.365604, 1.738991, 1.789787], [2.936161, -0.37997, 2.465229], [1.338983, 4.519399, 3.233534], [2.957518, 2.482453, 3.951423], [1.3761, 0.324811, 4.496106], [1.206673, -1.227466, 15.003055], [1.519193, 3.276869, 13.791023], [9.403053, 1.035624, 13.54618], [1.712661, -1.085628, 12.576198], [9.499281, 3.809142, 11.774972], [1.61623, 1.673184, 11.221245], [9.52712, -0.391887, 10.531393], [1.646685, 4.468741, 9.710851], [9.496296, 2.450672, 9.007556], [1.606752, 0.264565, 8.489933], [0.104143, 5.177768, 7.748986], [1.490553, 3.010986, 6.620208], [9.39939, 0.775323, 6.508166], [2.826227, 5.186106, 5.263835], [6.108797, 3.577941, 15.820995], [4.544981, 1.419088, 16.31376], [6.055562, -0.617847, 17.082306], [4.509108, 4.292645, 17.829903], [6.094458, 2.160476, 18.503023], [4.520557, 0.071588, 19.194541], [6.084524, -2.036238, 19.916583], [4.513122, 5.935243, 0.37968], [6.093121, 3.834637, 1.096171], [4.516282, 1.744101, 1.786725], [6.088897, -0.384186, 2.472238], [4.498263, 4.525202, 3.218866], [6.113841, 2.475584, 3.950901], [4.527222, 0.335454, 4.488285], [4.359613, -1.224381, 15.002609], [4.668641, 3.277536, 13.795643], [3.099595, 1.039534, 13.574094], [4.867658, -1.08833, 12.577389], [3.197072, 3.808193, 11.777286], [4.766409, 1.675079, 11.227194], [3.220993, -0.3877, 10.547025], [4.798533, 4.473914, 9.715544], [3.183178, 2.412456, 9.035364], [4.769837, 0.274015, 8.498201], [3.288195, 5.174471, 7.698969], [4.674646, 3.036781, 6.724722], [3.076562, 0.801599, 6.499211], [5.954392, 5.195439, 5.276577], [9.259165, 3.572055, 15.823659], [7.696279, 1.41983, 16.318214], [9.207027, -0.619177, 17.08773], [7.660369, 4.292471, 17.833334], [9.244881, 2.158758, 18.506535], [7.67111, 0.068676, 19.202307], [9.237902, -2.037247, 19.917148], [7.663579, 5.934298, 0.383785], [9.24369, 3.832606, 1.104533], [7.667172, 1.735072, 1.792744], [9.23742, -0.385458, 2.475962], [7.654481, 4.515004, 3.239881], [9.266099, 2.470456, 3.961138], [7.683534, 0.300312, 4.497186], [7.521902, -1.222873, 15.004344], [7.821404, 3.282467, 13.794727], [6.252244, 1.043995, 13.570523], [8.013854, -1.087129, 12.573031], [6.350128, 3.809536, 11.777206], [7.922374, 1.682009, 11.225533], [6.371567, -0.379708, 10.550782], [7.953288, 4.479939, 9.724341], [6.33723, 2.423013, 9.029927], [7.922829, 0.303064, 8.501865], [6.480887, 5.183961, 7.701928], [7.792613, 3.070965, 6.255971], [6.226011, 0.792501, 6.491789], [9.138339, 5.190679, 5.329997]]}}], "run_times": ["r²SCAN equation of state in the DFT code (1 atoms): 13 s on 16 vCPUs (Intel Xeon).", "vibrations with the learned potential PET-OMat (128 atoms): 84 s on 16 vCPUs (AMD EPYC).", "search for sites, and vibrations, with the learned potential PET-OMat, 4 runs (84 to 128 atoms): 110 to 220 s each on 16 vCPUs (AMD EPYC, Intel Xeon).", "r²SCAN relaxation, 3 runs (84 to 128 atoms): 46 to 412 s each on 16 vCPUs (AMD EPYC, Intel Xeon).", "r²SCAN relaxation, 11 runs (84 to 128 atoms): 144 to 5,283 s each on 60 vCPUs (AMD EPYC).", "search for the boundary's structure with the learned potential PET-OMat, 3 runs (84 to 108 atoms): 34 to 50 s each on 16 vCPUs (AMD EPYC)."]}